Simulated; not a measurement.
{"material": "Ni₄B₃ on GaAs(110)", "family": "metallic compounds on III–V and II–VI semiconductors", "design": {"semiconductor": "GaAs", "face": "(110)", "contact": "Ni4B3"}, "name": "Ni₄B₃ on GaAs(110)", "semiconductor": "GaAs", "semiconductor_face": "(110)", "contact": "Ni4B3", "contact_structure": "relaxed from COD 1510942", "contact_space_group": "C2/c", "spin": "none, so any magnetic order is left out", "terminating_element": null, "segregated_element": null, "method": "Periodic cells of alternating semiconductor and contact, each with two interfaces and its own orientation of the contact, which takes the strain. The learned potential PET-MAD chose each cell's endings and arrangement. Our DFT code then relaxed all but the semiconductor's middle in r²SCAN (PAW, 480 eV). A barrier joins r²SCAN's Fermi level to the bulk's HSE06 band edges through the electrostatic potential in that middle, with spin–orbit coupling in the valence edge. It and the interface energy are means of the cell's two interfaces. The interface energy is against the bulk semiconductor and the strained contact, whose strain energy is the learned potential's, at the chemical potentials given, which are in the middle of any range that is left free, and against the pure element for any added atoms. That with no reservoir has each cell at the potentials that favour it least, of those that the two crystals allow. A relaxation has settled once its forces are under 0.12 eV/Å and the next step promises under 0.03 eV, or once they are under 0.35 eV/Å and two steps have gained under 0.03 eV.", "check_against_measurements": {"summary": "This method failed its comparison with measurements on such contacts. Against 47 published barriers of cleanly laid contacts on III–V crystals, nearly all pure metals and two on an antimony-covered face, it was 0.30 eV off (root mean square), and 0.19 eV too low on average. The difference between two contacts on one crystal was 0.22 eV off, which is worse than the 0.17 eV of predicting none, though the difference between two semiconductors under one metal did beat that. These compounds, the ordered alloys and interface energies are unchecked. So these values are this method's, and aren't known to be a real contact's.", "properties": {}}, "notes": ["arsenic's chemical potential is against its layers as r²SCAN relaxed them, which lie much further apart than in grey arsenic", "every interface is clean and at 0 K; the search lets the outer 3 to 4 Å of each crystal mix, which for a reactive metal can take up most or all of the contact, as that may be only 11 Å thick", "the search is short and can miss the lowest arrangement, and the barriers have no image lowering or band bending", "the k-mesh is shifted to leave out the zone's centre, so states at a band's very edge aren't sampled; a negative barrier means that the Fermi level lies in the band, and its size is rough", "VASP supplied the band edges' small steps from the k-mesh to the true extrema, and the spin–orbit shift"], "electron_barrier_eV": 0.53, "hole_barrier_eV": 0.69, "hse06_band_gap_eV": 1.23, "interface_energy_J_per_m2": 1.28, "interface_energy_with_no_reservoir_J_per_m2": 1.5, "values_are": "means over the cells", "cells_without_a_result": 0, "barrier_standard_error_eV": 0.07, "barrier_standard_error_is": "from the 0.14 eV by which such a contact's cells usually scatter", "chemical_potentials_against_the_elements_eV": {"Ga": -0.45, "As": -0.45, "Ni": -0.24, "B": -0.33}, "cells": [{"contact_face": "(001)", "contact_strains_percent": [3.9, -4.6], "area_angstrom2": 90.9, "formula": "As52B74Ga52Ni108", "electron_barrier_eV": 0.54, "hole_barrier_eV": 0.69, "interface_energy_J_per_m2": 1.12, "rough_electron_barriers_at_the_semiconductors_upper_and_lower_faces_from_the_field_in_its_middle_eV": [0.59, 0.49], "k_mesh": [4, 2, 1], "largest_force_eV_per_angstrom": 0.056, "relaxation_settled": true, "thickest_mixed_layer_angstrom": 0.0, "contact_atoms": 182, "contact_atoms_over_3.6_angstrom_from_the_semiconductors": 127, "structure_from_the_learned_potential": {"lattice_angstrom": [[8.019, 0.0, 0.0], [0.0, 11.341, 0.0], [-2.074, -1.401, 42.688]], "species": ["B", "B", "B", "B", "B", "B", "Ni", "Ni", "Ni", "Ni", "Ni", "Ni", "Ni", "Ni", "Ni", "Ni", "Ni", "Ni", "B", "B", "B", "B", "B", "B", "B", "Ni", "Ni", "Ni", "B", "Ni", "B", "Ni", "Ni", "Ni", "Ni", "B", "Ni", "B", "Ni", "Ni", "Ni", "Ga", "Ga", "As", "As", "Ga", "As", "As", "Ga", "As", "As", "As", "As", "Ga", "Ga", "Ga", "Ga", "Ga", "Ga", "Ga", "Ga", "As", "As", "As", "As", "Ga", "As", "Ga", "As", "Ga", "As", "Ga", "As", "Ga", "As", "Ga", "As", "Ga", "As", "Ga", "As", "Ga", "As", "Ga", "As", "Ga", "As", "Ga", "As", "Ga", "As", "Ga", "As", "Ga", "As", "Ga", "As", "Ga", "As", "Ga", "As", "Ga", "As", "Ga", "As", "Ga", "As", "Ga", "As", "Ga", "As", "Ga", "As", "Ga", "As", "Ga", "As", "Ga", "As", "Ga", "As", "As", "As", "As", "As", "Ga", "Ga", "Ga", "Ga", "As", "Ga", "Ga", "Ga", "Ga", "As", "As", "As", "Ga", "As", "As", "As", "Ga", "Ga", "As", "Ga", "Ni", "Ni", "Ni", "B", "Ni", "Ni", "Ni", "Ni", "Ni", "Ni", "Ni", "B", "Ni", "Ni", "B", "B", "B", "B", "B", "B", "B", "Ni", "Ni", "Ni", "Ni", "Ni", "Ni", "Ni", "Ni", "Ni", "Ni", "Ni", "Ni", "B", "B", "B", "B", "B", "B", "Ni", "Ni", "Ni", "Ni", "Ni", "Ni", "B", "B", "B", "B", "B", "B", "Ni", "Ni", "Ni", "Ni", "Ni", "Ni", "B", "B", "B", "B", "B", "B", "Ni", "Ni", "Ni", "Ni", "Ni", "Ni", "Ni", "Ni", "Ni", "Ni", "Ni", "Ni", "B", "B", "B", "B", "B", "B", "Ni", "Ni", "Ni", "Ni", "Ni", "Ni", "B", "B", "B", "B", "B", "B", "Ni", "Ni", "Ni", "Ni", "Ni", "Ni", "B", "B", "B", "B", "B", "B", "Ni", "Ni", "Ni", "Ni", "Ni", "Ni", "Ni", "Ni", "Ni", "Ni", "Ni", "Ni", "B", "B", "B", "B", "B", "B", "Ni", "Ni", "Ni", "Ni", "Ni", "Ni", "B", "B", "B", "B", "B", "B", "Ni", "Ni", "Ni", "Ni", "Ni", "Ni"], "cartesian_positions_angstrom": [[3.07, 7.862, -16.177], [0.476, 0.284, -16.141], [7.142, 7.872, -16.161], [4.483, 0.282, -16.123], [1.79, 4.036, -16.075], [5.801, 4.048, -16.06], [5.025, 7.363, -15.988], [7.746, 3.588, -15.888], [3.739, 3.586, -15.886], [1.042, 7.389, -15.912], [2.394, 11.157, -15.82], [6.405, 11.178, -15.822], [0.233, 9.64, -15.625], [2.904, 5.841, -15.614], [6.93, 5.856, -15.592], [4.235, 9.619, -15.532], [1.618, 2.088, -15.458], [5.632, 2.1, -15.438], [0.834, 5.332, -15.318], [4.832, 5.336, -15.304], [6.232, 9.188, -15.299], [7.612, 1.6, -15.264], [3.604, 1.601, -15.258], [2.135, 9.16, -15.247], [5.138, 8.37, -14.156], [3.162, 7.851, -14.12], [7.12, 7.815, -14.057], [0.597, 0.302, -13.968], [2.606, 0.854, -13.953], [1.923, 4.191, -13.964], [6.619, 0.845, -13.946], [4.622, 0.326, -13.936], [5.91, 4.225, -13.933], [1.014, 6.35, -13.624], [5.053, 6.44, -13.602], [2.997, 5.937, -13.542], [7.709, 2.561, -13.502], [7.028, 5.903, -13.523], [3.704, 2.569, -13.496], [2.521, 10.194, -13.502], [6.462, 10.152, -13.487], [1.686, 2.087, -12.36], [5.696, 2.091, -12.355], [4.039, 4.583, -12.342], [0.061, 4.554, -12.324], [1.682, 8.154, -12.262], [0.322, 10.181, -12.145], [4.308, 10.214, -12.068], [5.86, 8.254, -12.015], [2.014, 7.109, -10.054], [2.011, 1.438, -10.014], [6.039, 1.435, -10.013], [6.038, 7.036, -9.964], [3.99, 5.646, -10.051], [0.05, 5.632, -10.033], [0.036, 11.359, -9.973], [4.039, 11.401, -9.931], [2.001, 8.492, -8.014], [6.021, 2.854, -8.01], [2.009, 2.852, -8.007], [6.012, 8.515, -7.989], [4.012, 4.251, -8.041], [0.007, 4.247, -8.028], [8.019, 9.906, -8.017], [4.0, 9.908, -8.011], [0.0, 0.0, -6.015], [6.015, 7.088, -6.015], [0.0, 5.671, -6.015], [6.015, 1.418, -6.015], [4.01, 0.0, -6.015], [2.005, 7.088, -6.015], [4.01, 5.671, -6.015], [2.005, 1.418, -6.015], [2.005, 2.835, -4.01], [0.0, 9.924, -4.01], [2.005, 8.506, -4.01], [0.0, 4.253, -4.01], [6.015, 2.835, -4.01], [4.01, 9.924, -4.01], [6.015, 8.506, -4.01], [4.01, 4.253, -4.01], [4.01, 5.671, -2.005], [2.005, 1.418, -2.005], [4.01, 11.341, -2.005], [2.005, 7.088, -2.005], [8.019, 5.671, -2.005], [6.015, 1.418, -2.005], [8.019, 11.341, -2.005], [6.015, 7.088, -2.005], [6.015, 8.506, 0.0], [4.01, 4.253, 0.0], [6.015, 2.835, 0.0], [4.01, 9.924, 0.0], [2.005, 8.506, 0.0], [0.0, 4.253, 0.0], [2.005, 2.835, 0.0], [0.0, 9.924, 0.0], [0.0, 0.0, 2.005], [6.015, 7.088, 2.005], [0.0, 5.671, 2.005], [6.015, 1.418, 2.005], [4.01, 0.0, 2.005], [2.005, 7.088, 2.005], [4.01, 5.671, 2.005], [2.005, 1.418, 2.005], [2.005, 2.835, 4.01], [0.0, 9.924, 4.01], [2.005, 8.506, 4.01], [0.0, 4.253, 4.01], [6.015, 2.835, 4.01], [4.01, 9.924, 4.01], [6.015, 8.506, 4.01], [4.01, 4.253, 4.01], [4.01, 5.671, 6.015], [2.005, 1.418, 6.015], [4.01, 0.0, 6.015], [2.005, 7.088, 6.015], [0.0, 5.671, 6.015], [6.015, 1.418, 6.015], [0.0, 0.0, 6.015], [6.015, 7.088, 6.015], [4.001, 9.937, 8.008], [8.014, 4.209, 8.007], [-0.0, 9.939, 8.03], [4.008, 4.226, 8.056], [6.011, 8.56, 7.949], [1.996, 8.529, 7.989], [2.012, 2.837, 8.009], [6.013, 2.785, 8.088], [6.013, 7.011, 9.83], [0.058, 5.68, 9.934], [4.005, 11.404, 9.959], [7.961, 11.351, 10.031], [3.977, 5.663, 10.049], [1.997, 7.141, 9.996], [1.976, 1.433, 10.028], [6.01, 1.463, 10.21], [5.628, 8.069, 11.913], [4.092, 10.078, 12.062], [0.204, 10.173, 12.25], [0.253, 4.764, 12.26], [1.631, 8.149, 12.226], [2.015, 2.363, 12.295], [4.198, 5.014, 12.499], [6.286, 1.894, 12.811], [6.207, 4.349, 13.384], [3.631, 8.194, 13.418], [2.233, 4.438, 13.425], [7.272, 6.141, 13.459], [7.396, 8.164, 13.492], [0.738, 0.677, 13.495], [4.596, 0.43, 13.522], [2.536, 10.364, 13.883], [3.994, 2.803, 13.879], [5.386, 6.6, 13.927], [0.088, 2.969, 13.916], [2.759, 1.098, 13.92], [6.612, 10.451, 13.948], [1.168, 6.58, 13.952], [5.544, 8.712, 14.059], [5.762, 0.448, 15.159], [3.105, 4.181, 15.162], [7.1, 4.204, 15.174], [0.482, 8.006, 15.198], [1.714, 0.364, 15.195], [4.404, 7.926, 15.221], [3.266, 6.173, 15.413], [4.63, 9.97, 15.432], [1.976, 2.397, 15.442], [5.987, 2.43, 15.465], [0.608, 9.967, 15.531], [7.276, 6.191, 15.528], [1.143, 4.669, 15.749], [2.473, 8.439, 15.76], [5.144, 4.669, 15.757], [3.823, 0.911, 15.811], [7.812, 0.91, 15.821], [6.514, 8.486, 15.869], [0.024, 2.898, 15.989], [2.669, 10.407, 16.004], [4.049, 2.902, 16.004], [1.361, 6.648, 16.008], [6.7, 10.488, 16.028], [5.32, 6.632, 16.072], [7.158, 4.252, 17.229], [0.494, 8.014, 17.248], [1.819, 0.453, 17.235], [3.145, 4.246, 17.213], [4.476, 8.024, 17.25], [5.808, 0.485, 17.232], [7.142, 2.142, 17.483], [0.466, 5.901, 17.496], [1.797, 9.676, 17.501], [3.139, 2.13, 17.492], [4.48, 5.88, 17.522], [5.806, 9.709, 17.52], [5.128, 2.829, 17.788], [6.468, 6.608, 17.807], [7.794, 10.383, 17.802], [1.12, 2.813, 17.765], [2.464, 6.587, 17.774], [3.795, 10.378, 17.762], [7.482, 5.314, 18.96], [0.797, 9.099, 18.964], [2.133, 1.536, 18.954], [3.472, 5.308, 18.955], [4.805, 9.101, 18.961], [6.147, 1.545, 18.961], [5.418, 4.851, 19.256], [6.754, 8.636, 19.258], [0.072, 1.075, 19.248], [1.404, 4.846, 19.232], [2.741, 8.629, 19.228], [4.078, 1.069, 19.241], [7.273, 3.314, 19.544], [0.594, 7.094, 19.56], [1.932, 10.88, 19.553], [3.26, 3.312, 19.538], [4.602, 7.099, 19.561], [5.939, 10.885, 19.547], [5.206, 2.855, 19.851], [6.549, 6.638, 19.854], [7.886, 10.426, 19.85], [1.199, 2.854, 19.839], [2.539, 6.634, 19.837], [3.873, 10.423, 19.84], [7.563, 5.344, 21.015], [0.883, 9.134, 21.014], [2.22, 1.574, 21.024], [3.552, 5.345, 21.012], [4.888, 9.136, 21.012], [6.228, 1.571, 21.026], [5.552, 6.054, 21.3], [6.89, 9.844, 21.295], [0.206, 2.278, 21.302], [1.544, 6.057, 21.294], [2.878, 9.846, 21.297], [4.213, 2.277, 21.307], [5.553, 3.922, 21.579], [6.892, 7.708, 21.574], [0.211, 11.493, 21.581], [1.542, 3.924, 21.568], [2.876, 7.709, 21.565], [4.214, 11.491, 21.579], [0.664, 5.308, 22.74], [2.001, 9.093, 22.743], [3.343, 1.524, 22.769], [4.671, 5.306, 22.746], [6.008, 9.094, 22.733], [7.354, 1.526, 22.766], [7.568, 3.511, 23.034], [0.881, 7.297, 23.041], [2.218, 11.081, 23.05], [3.555, 3.509, 23.031], [4.886, 7.296, 23.028], [6.227, 11.083, 23.037], [6.731, 5.778, 23.336], [8.076, 9.562, 23.332], [1.401, 2.0, 23.374], [2.723, 5.777, 23.333], [4.055, 9.558, 23.329], [5.408, 2.0, 23.376], [5.606, 3.99, 23.637], [6.942, 7.773, 23.622], [0.271, 11.548, 23.646], [1.599, 3.989, 23.628], [2.933, 7.773, 23.623], [4.279, 11.546, 23.646], [0.72, 5.374, 24.793], [2.062, 9.158, 24.817], [3.418, 1.573, 24.853], [4.733, 5.378, 24.804], [6.07, 9.175, 24.777], [7.427, 1.574, 24.844], [0.715, 3.23, 25.096], [2.03, 7.04, 25.055], [3.403, 10.778, 25.084], [4.727, 3.234, 25.108], [6.059, 7.041, 25.068], [7.418, 10.777, 25.082], [6.739, 3.917, 25.346], [8.055, 7.764, 25.356], [1.39, 11.483, 25.382], [2.728, 3.909, 25.342], [4.059, 7.757, 25.345], [5.402, 11.49, 25.375]]}, "structure_relaxed_in_r2scan": {"lattice_angstrom": [[8.019, 0.0, 0.0], [0.0, 11.341, 0.0], [-2.083, -1.396, 42.686]], "species": ["B", "B", "B", "B", "B", "B", "Ni", "Ni", "Ni", "Ni", "Ni", "Ni", "Ni", "Ni", "Ni", "Ni", "Ni", "Ni", "B", "B", "B", "B", "B", "B", "B", "Ni", "Ni", "Ni", "B", "Ni", "B", "Ni", "Ni", "Ni", "Ni", "B", "Ni", "B", "Ni", "Ni", "Ni", "Ga", "Ga", "As", "As", "Ga", "As", "As", "Ga", "As", "As", "As", "As", "Ga", "Ga", "Ga", "Ga", "Ga", "Ga", "Ga", "Ga", "As", "As", "As", "As", "Ga", "As", "Ga", "As", "Ga", "As", "Ga", "As", "Ga", "As", "Ga", "As", "Ga", "As", "Ga", "As", "Ga", "As", "Ga", "As", "Ga", "As", "Ga", "As", "Ga", "As", "Ga", "As", "Ga", "As", "Ga", "As", "Ga", "As", "Ga", "As", "Ga", "As", "Ga", "As", "Ga", "As", "Ga", "As", "Ga", "As", "Ga", "As", "Ga", "As", "Ga", "As", "Ga", "As", "Ga", "As", "As", "As", "As", "As", "Ga", "Ga", "Ga", "Ga", "As", "Ga", "Ga", "Ga", "Ga", "As", "As", "As", "Ga", "As", "As", "As", "Ga", "Ga", "As", "Ga", "Ni", "Ni", "Ni", "B", "Ni", "Ni", "Ni", "Ni", "Ni", "Ni", "Ni", "B", "Ni", "Ni", "B", "B", "B", "B", "B", "B", "B", "Ni", "Ni", "Ni", "Ni", "Ni", "Ni", "Ni", "Ni", "Ni", "Ni", "Ni", "Ni", "B", "B", "B", "B", "B", "B", "Ni", "Ni", "Ni", "Ni", "Ni", "Ni", "B", "B", "B", "B", "B", "B", "Ni", "Ni", "Ni", "Ni", "Ni", "Ni", "B", "B", "B", "B", "B", "B", "Ni", "Ni", "Ni", "Ni", "Ni", "Ni", "Ni", "Ni", "Ni", "Ni", "Ni", "Ni", "B", "B", "B", "B", "B", "B", "Ni", "Ni", "Ni", "Ni", "Ni", "Ni", "B", "B", "B", "B", "B", "B", "Ni", "Ni", "Ni", "Ni", "Ni", "Ni", "B", "B", "B", "B", "B", "B", "Ni", "Ni", "Ni", "Ni", "Ni", "Ni", "Ni", "Ni", "Ni", "Ni", "Ni", "Ni", "B", "B", "B", "B", "B", "B", "Ni", "Ni", "Ni", "Ni", "Ni", "Ni", "B", "B", "B", "B", "B", "B", "Ni", "Ni", "Ni", "Ni", "Ni", "Ni"], "cartesian_positions_angstrom": [[3.059, 7.862, -16.166], [0.473, 0.284, -16.147], [7.131, 7.871, -16.157], [4.476, 0.284, -16.134], [1.792, 4.035, -16.064], [5.803, 4.044, -16.046], [5.02, 7.367, -15.978], [7.748, 3.584, -15.904], [3.742, 3.586, -15.899], [1.038, 7.4, -15.905], [2.401, 11.174, -15.833], [6.408, 11.192, -15.837], [0.226, 9.641, -15.629], [2.898, 5.837, -15.613], [6.917, 5.845, -15.591], [4.227, 9.622, -15.543], [1.608, 2.088, -15.445], [5.624, 2.1, -15.421], [0.828, 5.339, -15.307], [4.826, 5.342, -15.291], [6.232, 9.205, -15.282], [7.608, 1.599, -15.269], [3.601, 1.604, -15.268], [2.135, 9.187, -15.229], [5.123, 8.371, -14.162], [3.136, 7.846, -14.122], [7.103, 7.807, -14.063], [0.576, 0.296, -13.949], [2.587, 0.845, -13.982], [1.899, 4.201, -13.938], [6.601, 0.832, -13.964], [4.597, 0.327, -13.916], [5.886, 4.236, -13.901], [0.995, 6.361, -13.628], [5.029, 6.44, -13.598], [2.976, 5.946, -13.526], [7.686, 2.566, -13.508], [7.013, 5.9, -13.517], [3.68, 2.574, -13.504], [2.523, 10.218, -13.477], [6.466, 10.175, -13.475], [1.664, 2.067, -12.364], [5.672, 2.074, -12.356], [4.012, 4.577, -12.35], [0.039, 4.548, -12.332], [1.72, 8.164, -12.237], [0.325, 10.153, -12.127], [4.334, 10.203, -12.056], [5.871, 8.247, -12.02], [2.013, 7.098, -10.04], [2.024, 1.443, -10.006], [6.055, 1.445, -10.002], [6.035, 7.025, -9.966], [3.99, 5.631, -10.066], [0.047, 5.62, -10.05], [0.054, 11.351, -9.991], [4.061, 11.4, -9.938], [1.992, 8.493, -8.021], [6.029, 2.863, -8.014], [2.016, 2.858, -8.012], [6.007, 8.51, -8.003], [4.017, 4.257, -8.03], [0.014, 4.255, -8.019], [8.013, 9.91, -8.013], [3.997, 9.907, -8.006], [0.0, 0.0, -6.015], [6.015, 7.088, -6.015], [0.0, 5.671, -6.015], [6.015, 1.418, -6.015], [4.01, 0.0, -6.015], [2.005, 7.088, -6.015], [4.01, 5.671, -6.015], [2.005, 1.418, -6.015], [2.005, 2.835, -4.01], [0.0, 9.924, -4.01], [2.005, 8.506, -4.01], [0.0, 4.253, -4.01], [6.015, 2.835, -4.01], [4.01, 9.924, -4.01], [6.015, 8.506, -4.01], [4.01, 4.253, -4.01], [4.01, 5.671, -2.005], [2.005, 1.418, -2.005], [4.01, 11.341, -2.005], [2.005, 7.088, -2.005], [8.019, 5.671, -2.005], [6.015, 1.418, -2.005], [8.019, 11.341, -2.005], [6.015, 7.088, -2.005], [6.015, 8.506, 0.0], [4.01, 4.253, 0.0], [6.015, 2.835, 0.0], [4.01, 9.924, 0.0], [2.005, 8.506, 0.0], [0.0, 4.253, 0.0], [2.005, 2.835, 0.0], [0.0, 9.924, 0.0], [0.0, 0.0, 2.005], [6.015, 7.088, 2.005], [0.0, 5.671, 2.005], [6.015, 1.418, 2.005], [4.01, 0.0, 2.005], [2.005, 7.088, 2.005], [4.01, 5.671, 2.005], [2.005, 1.418, 2.005], [2.005, 2.835, 4.01], [0.0, 9.924, 4.01], [2.005, 8.506, 4.01], [0.0, 4.253, 4.01], [6.015, 2.835, 4.01], [4.01, 9.924, 4.01], [6.015, 8.506, 4.01], [4.01, 4.253, 4.01], [4.01, 5.671, 6.015], [2.005, 1.418, 6.015], [4.01, 0.0, 6.015], [2.005, 7.088, 6.015], [0.0, 5.671, 6.015], [6.015, 1.418, 6.015], [0.0, 0.0, 6.015], [6.015, 7.088, 6.015], [3.997, 9.936, 8.001], [8.011, 4.217, 8.003], [0.0, 9.938, 8.018], [4.01, 4.24, 8.054], [6.01, 8.559, 7.959], [1.994, 8.527, 8.0], [2.012, 2.842, 8.017], [6.01, 2.79, 8.096], [6.015, 7.02, 9.843], [0.052, 5.678, 9.945], [3.986, 11.406, 9.958], [7.957, 11.346, 10.029], [3.976, 5.667, 10.072], [1.996, 7.146, 10.007], [1.965, 1.445, 10.023], [6.004, 1.463, 10.186], [5.64, 8.124, 11.916], [4.127, 10.086, 12.035], [0.223, 10.181, 12.227], [0.255, 4.761, 12.254], [1.655, 8.199, 12.231], [1.983, 2.348, 12.3], [4.19, 5.016, 12.492], [6.232, 1.941, 12.763], [6.2, 4.353, 13.388], [3.637, 8.229, 13.447], [2.227, 4.419, 13.424], [7.278, 6.144, 13.451], [7.403, 8.17, 13.498], [0.735, 0.673, 13.518], [4.611, 0.429, 13.53], [2.567, 10.393, 13.9], [3.99, 2.81, 13.859], [5.391, 6.604, 13.915], [0.076, 2.972, 13.907], [2.774, 1.114, 13.924], [6.636, 10.465, 13.943], [1.167, 6.569, 13.931], [5.559, 8.716, 14.087], [5.767, 0.446, 15.156], [3.111, 4.192, 15.151], [7.097, 4.216, 15.173], [0.49, 8.0, 15.189], [1.724, 0.374, 15.204], [4.408, 7.916, 15.231], [3.294, 6.179, 15.441], [4.647, 9.968, 15.447], [1.979, 2.402, 15.426], [5.985, 2.42, 15.454], [0.627, 9.971, 15.515], [7.298, 6.2, 15.526], [1.136, 4.67, 15.739], [2.469, 8.436, 15.776], [5.134, 4.658, 15.75], [3.814, 0.904, 15.824], [7.809, 0.907, 15.832], [6.512, 8.474, 15.881], [0.022, 2.894, 15.973], [2.686, 10.404, 16.002], [4.04, 2.897, 15.992], [1.378, 6.642, 15.995], [6.71, 10.484, 16.017], [5.331, 6.622, 16.071], [7.157, 4.265, 17.214], [0.488, 8.011, 17.239], [1.806, 0.457, 17.236], [3.136, 4.258, 17.203], [4.476, 8.034, 17.256], [5.803, 0.492, 17.226], [7.127, 2.163, 17.476], [0.453, 5.911, 17.491], [1.785, 9.689, 17.492], [3.122, 2.151, 17.494], [4.472, 5.887, 17.512], [5.79, 9.725, 17.513], [5.122, 2.829, 17.781], [6.463, 6.611, 17.808], [7.79, 10.379, 17.791], [1.118, 2.818, 17.76], [2.461, 6.594, 17.774], [3.786, 10.384, 17.775], [7.488, 5.303, 18.957], [0.8, 9.083, 18.958], [2.136, 1.523, 18.956], [3.481, 5.297, 18.951], [4.812, 9.091, 18.966], [6.149, 1.532, 18.96], [5.436, 4.855, 19.269], [6.769, 8.638, 19.273], [0.083, 1.074, 19.25], [1.42, 4.849, 19.244], [2.752, 8.632, 19.25], [4.092, 1.075, 19.258], [7.274, 3.298, 19.522], [0.597, 7.076, 19.548], [1.932, 10.868, 19.546], [3.26, 3.297, 19.519], [4.606, 7.081, 19.553], [5.941, 10.874, 19.537], [5.216, 2.862, 19.845], [6.562, 6.639, 19.852], [7.895, 10.423, 19.843], [1.206, 2.857, 19.833], [2.551, 6.63, 19.836], [3.883, 10.422, 19.841], [7.575, 5.317, 21.01], [0.896, 9.109, 21.006], [2.228, 1.557, 21.019], [3.567, 5.316, 21.005], [4.901, 9.115, 21.009], [6.236, 1.553, 21.019], [5.572, 6.028, 21.298], [6.913, 9.816, 21.294], [0.221, 2.257, 21.298], [1.566, 6.029, 21.292], [2.898, 9.818, 21.296], [4.232, 2.256, 21.305], [5.566, 3.901, 21.584], [6.902, 7.686, 21.575], [0.22, 11.478, 21.574], [1.555, 3.905, 21.572], [2.888, 7.687, 21.568], [4.227, 11.476, 21.58], [0.657, 5.302, 22.739], [1.998, 9.086, 22.74], [3.339, 1.523, 22.768], [4.666, 5.3, 22.742], [6.005, 9.088, 22.733], [7.352, 1.526, 22.764], [7.58, 3.511, 23.054], [0.889, 7.295, 23.06], [2.231, 11.083, 23.048], [3.567, 3.508, 23.05], [4.898, 7.292, 23.05], [6.241, 11.084, 23.043], [6.724, 5.77, 23.323], [8.062, 9.558, 23.311], [1.393, 1.995, 23.372], [2.712, 5.769, 23.309], [4.046, 9.555, 23.317], [5.4, 1.994, 23.372], [5.614, 3.992, 23.638], [6.953, 7.768, 23.623], [0.28, 11.544, 23.632], [1.608, 3.99, 23.628], [2.944, 7.768, 23.623], [4.288, 11.542, 23.635], [0.719, 5.393, 24.79], [2.043, 9.165, 24.803], [3.412, 1.574, 24.854], [4.72, 5.397, 24.795], [6.054, 9.178, 24.774], [7.418, 1.577, 24.845], [0.69, 3.259, 25.096], [2.01, 7.06, 25.058], [3.38, 10.791, 25.066], [4.703, 3.262, 25.103], [6.036, 7.064, 25.075], [7.391, 10.793, 25.061], [6.721, 3.932, 25.36], [8.038, 7.782, 25.368], [1.377, 11.502, 25.363], [2.712, 3.918, 25.355], [4.037, 7.782, 25.355], [5.387, 11.506, 25.362]]}}, {"contact_face": "(110)", "contact_strains_percent": [0.9, -1.8], "area_angstrom2": 90.9, "formula": "As52B58Ga52Ni84", "electron_barrier_eV": 0.52, "hole_barrier_eV": 0.71, "interface_energy_J_per_m2": 1.45, "k_mesh": [4, 2, 1], "largest_force_eV_per_angstrom": 0.064, "relaxation_settled": true, "thickest_mixed_layer_angstrom": 0.0, "contact_atoms": 142, "contact_atoms_over_3.6_angstrom_from_the_semiconductors": 92, "structure_from_the_learned_potential": {"lattice_angstrom": [[-8.019, 0.0, 0.0], [-4.01, -11.341, 0.0], [0.889, 4.019, 39.347]], "species": ["B", "B", "B", "B", "B", "B", "Ni", "Ni", "Ni", "Ni", "Ni", "Ni", "Ni", "Ni", "Ni", "B", "B", "B", "Ni", "Ni", "Ni", "Ni", "Ni", "Ni", "B", "Ni", "B", "B", "Ni", "Ni", "Ni", "Ni", "Ni", "Ni", "Ni", "B", "Ni", "B", "Ga", "Ga", "As", "As", "As", "Ga", "Ga", "As", "As", "As", "Ga", "As", "As", "Ga", "Ga", "Ga", "Ga", "Ga", "Ga", "Ga", "As", "As", "As", "As", "Ga", "As", "Ga", "As", "Ga", "As", "Ga", "As", "Ga", "As", "Ga", "As", "Ga", "As", "Ga", "As", "Ga", "As", "Ga", "As", "Ga", "As", "Ga", "As", "Ga", "As", "Ga", "As", "Ga", "As", "Ga", "As", "Ga", "As", "Ga", "As", "Ga", "As", "Ga", "As", "Ga", "As", "Ga", "As", "Ga", "As", "Ga", "As", "Ga", "As", "Ga", "As", "Ga", "As", "Ga", "As", "As", "As", "As", "As", "Ga", "Ga", "Ga", "Ga", "Ga", "Ga", "Ga", "As", "Ga", "As", "As", "As", "Ga", "As", "As", "As", "Ga", "Ga", "Ga", "As", "Ni", "Ni", "Ni", "B", "Ni", "B", "B", "Ni", "Ni", "Ni", "Ni", "Ni", "Ni", "Ni", "Ni", "B", "B", "B", "B", "B", "B", "B", "B", "B", "B", "B", "Ni", "Ni", "Ni", "Ni", "Ni", "Ni", "Ni", "Ni", "Ni", "B", "B", "B", "Ni", "Ni", "Ni", "Ni", "Ni", "Ni", "B", "B", "B", "Ni", "Ni", "Ni", "Ni", "Ni", "Ni", "Ni", "Ni", "Ni", "B", "B", "B", "B", "B", "B", "B", "B", "B", "B", "B", "B", "Ni", "Ni", "Ni", "Ni", "Ni", "Ni", "Ni", "Ni", "Ni", "B", "B", "B", "Ni", "Ni", "Ni", "Ni", "Ni", "Ni", "B", "B", "B", "Ni", "Ni", "Ni", "Ni", "Ni", "Ni", "Ni", "Ni", "Ni", "B", "B", "B", "B", "B", "B"], "cartesian_positions_angstrom": [[-6.607, -7.885, -16.433], [-5.282, -4.088, -16.391], [-3.868, -0.366, -16.422], [-9.509, -8.967, -16.121], [-6.793, -1.412, -16.047], [-8.187, -5.148, -15.991], [-5.121, -9.61, -15.968], [-2.411, -2.043, -15.912], [-3.798, -5.8, -15.893], [-7.591, -9.738, -15.896], [-4.925, -2.115, -15.794], [-6.308, -5.915, -15.766], [-9.868, -10.933, -15.603], [-7.248, -3.34, -15.555], [-8.697, -7.07, -15.512], [-3.708, -3.713, -15.442], [-5.082, -7.514, -15.46], [-2.32, 0.041, -15.466], [-0.427, -0.652, -15.26], [-3.184, -8.207, -15.253], [-1.834, -4.421, -15.119], [-5.314, -4.167, -14.299], [-6.726, -8.08, -14.295], [-3.896, -0.36, -14.264], [-4.748, -8.726, -14.128], [-9.114, -9.067, -14.107], [-2.025, -1.148, -14.001], [-3.519, -4.896, -13.97], [-7.851, -5.214, -13.828], [-6.442, -1.328, -13.809], [-5.789, -10.43, -13.708], [-4.825, -6.514, -13.707], [-11.386, -10.203, -13.699], [-3.265, -2.778, -13.682], [-8.69, -2.591, -13.66], [-9.559, -10.906, -13.556], [-10.334, -6.472, -13.559], [-8.504, -7.27, -13.494], [-1.758, -4.286, -12.517], [-6.684, -3.458, -12.505], [-0.325, -0.605, -12.507], [-4.557, -1.42, -12.272], [-7.161, -6.686, -12.108], [-10.116, -8.82, -12.082], [-5.58, -8.662, -12.044], [-3.708, -7.033, -11.725], [-6.023, -4.134, -10.094], [-1.915, -4.302, -10.045], [-4.097, -0.09, -10.138], [-6.105, -9.939, -10.028], [-10.039, -9.957, -9.952], [-8.094, 0.034, -10.025], [-7.912, -5.663, -9.876], [-3.995, -5.532, -9.866], [-1.97, -2.819, -8.04], [-5.996, -2.813, -8.031], [-6.028, -8.534, -8.003], [-10.05, -8.488, -7.989], [-3.984, -1.422, -8.065], [-8.004, -1.41, -8.053], [-4.046, -7.089, -7.986], [-8.012, -7.139, -7.978], [-8.019, -5.671, -6.015], [-10.024, -9.924, -6.015], [-4.01, -5.671, -6.015], [-6.015, -9.924, -6.015], [-4.01, 0.0, -6.015], [-6.015, -4.253, -6.015], [0.0, 0.0, -6.015], [-2.005, -4.253, -6.015], [-6.015, -2.835, -4.01], [-8.019, -7.088, -4.01], [-2.005, -2.835, -4.01], [-4.01, -7.088, -4.01], [-6.015, -8.506, -4.01], [-4.01, -1.418, -4.01], [-10.024, -8.506, -4.01], [-8.019, -1.418, -4.01], [-4.01, 0.0, -2.005], [-6.015, -4.253, -2.005], [0.0, 0.0, -2.005], [-2.005, -4.253, -2.005], [-4.01, -5.671, -2.005], [-6.015, -9.924, -2.005], [-8.019, -5.671, -2.005], [-10.024, -9.924, -2.005], [-6.015, -8.506, 0.0], [-4.01, -1.418, 0.0], [-10.024, -8.506, 0.0], [-8.019, -1.418, 0.0], [-2.005, -2.835, 0.0], [-4.01, -7.088, 0.0], [-6.015, -2.835, 0.0], [-8.019, -7.088, 0.0], [-4.01, -5.671, 2.005], [-6.015, -9.924, 2.005], [-8.019, -5.671, 2.005], [-10.024, -9.924, 2.005], [0.0, 0.0, 2.005], [-2.005, -4.253, 2.005], [-4.01, 0.0, 2.005], [-6.015, -4.253, 2.005], [-2.005, -2.835, 4.01], [-4.01, -7.088, 4.01], [-6.015, -2.835, 4.01], [-8.019, -7.088, 4.01], [-10.024, -8.506, 4.01], [-8.019, -1.418, 4.01], [-6.015, -8.506, 4.01], [-4.01, -1.418, 4.01], [0.0, 0.0, 6.015], [-2.005, -4.253, 6.015], [-4.01, 0.0, 6.015], [-6.015, -4.253, 6.015], [-8.019, -5.671, 6.015], [-10.024, -9.924, 6.015], [-4.01, -5.671, 6.015], [-6.015, -9.924, 6.015], [-3.998, -1.46, 7.98], [-4.033, -7.116, 8.013], [-8.015, -1.394, 8.037], [-8.018, -7.09, 8.074], [-6.022, -2.819, 7.995], [-1.967, -2.843, 8.003], [-6.038, -8.509, 8.021], [-10.03, -8.507, 8.028], [-4.051, -0.019, 9.921], [-4.042, -5.612, 9.923], [-8.07, 0.043, 10.036], [-1.96, -4.364, 9.943], [-7.907, -5.706, 10.112], [-5.997, -4.166, 10.043], [-6.083, -9.915, 10.052], [-10.042, -9.925, 10.047], [-2.203, -3.044, 11.92], [-8.268, -1.542, 11.965], [-3.974, -1.277, 12.048], [-3.702, -6.808, 12.058], [-9.935, -8.589, 12.098], [-6.07, -2.928, 12.212], [-6.289, -9.241, 12.412], [-7.465, -6.462, 12.499], [-5.455, -7.28, 13.522], [-3.985, -3.364, 13.608], [-2.798, 0.118, 13.663], [-0.779, -0.485, 13.767], [-8.237, -8.323, 13.804], [-3.618, -8.126, 13.832], [-2.15, -4.275, 13.876], [-6.606, -4.712, 13.964], [-5.273, -0.874, 13.993], [-7.511, -2.075, 14.16], [-8.952, -5.854, 14.186], [-3.39, -5.931, 14.23], [-10.329, -9.598, 14.218], [-4.777, -9.788, 14.256], [-1.904, -2.247, 14.354], [-8.434, -10.349, 14.474], [-5.708, -2.89, 14.524], [-10.065, -7.605, 14.742], [-8.613, -3.94, 14.762], [-7.351, -0.047, 14.75], [-6.831, -9.948, 15.286], [-5.546, -6.153, 15.288], [-4.172, -2.345, 15.366], [-9.766, -11.01, 15.604], [-7.066, -3.494, 15.616], [-8.436, -7.227, 15.618], [-6.569, -7.911, 15.723], [-4.112, -7.799, 15.782], [-1.365, -0.274, 15.816], [-2.74, -4.045, 15.82], [-5.17, -4.203, 15.919], [-3.845, -0.372, 15.967], [-8.763, -9.178, 16.141], [-6.137, -1.635, 16.178], [-7.443, -5.483, 16.153], [-2.59, -1.95, 16.24], [-3.945, -5.751, 16.225], [-5.314, -9.478, 16.224], [-10.084, -6.438, 16.442], [-11.434, -10.201, 16.462], [-8.715, -2.693, 16.482], [-5.507, -6.267, 17.416], [-6.835, -9.991, 17.434], [-4.169, -2.455, 17.456], [-2.275, -3.158, 17.671], [-3.617, -6.95, 17.652], [-4.964, -10.72, 17.655], [-8.136, -7.298, 17.724], [-5.494, 0.29, 17.748], [-6.783, -3.513, 17.753], [-9.07, -4.748, 18.021], [-10.397, -8.52, 18.027], [-7.744, -0.956, 18.045], [-4.837, -8.637, 18.09], [-2.186, -1.06, 18.1], [-3.524, -4.849, 18.08], [-7.186, -5.476, 18.244], [-8.524, -9.248, 18.254], [-5.858, -1.676, 18.273], [-10.096, -6.544, 18.594], [-11.435, -10.316, 18.604], [-8.753, -2.768, 18.62], [-5.606, -4.999, 19.086], [-6.934, -8.788, 19.108], [-4.273, -1.224, 19.129], [-8.504, -6.096, 19.442], [-9.841, -9.871, 19.463], [-7.176, -2.302, 19.478], [-2.813, -2.917, 19.636], [-4.143, -6.71, 19.614], [-5.481, -10.487, 19.634], [-6.615, -6.814, 19.673], [-7.958, -10.59, 19.684], [-5.291, -3.015, 19.712], [-7.575, -4.257, 19.974], [-8.888, -8.055, 19.973], [-6.24, -0.484, 20.0], [-5.377, -8.392, 20.044], [-2.72, -0.825, 20.065], [-4.058, -4.604, 20.036], [-2.165, -5.31, 20.274], [-3.49, -9.103, 20.302], [-0.833, -1.537, 20.318], [-5.619, -5.1, 21.223], [-6.939, -8.892, 21.243], [-4.294, -1.295, 21.274], [-2.409, -2.014, 21.497], [-3.724, -5.81, 21.445], [-5.053, -9.593, 21.479], [-8.225, -6.145, 21.526], [-9.545, -9.931, 21.572], [-6.9, -2.356, 21.616], [-9.195, -3.591, 21.838], [-10.498, -7.388, 21.838], [-7.863, 0.165, 21.873], [-4.96, -7.5, 21.889], [-2.304, 0.073, 21.927], [-3.656, -3.695, 21.895], [-7.299, -4.315, 22.083], [-8.605, -8.112, 22.076], [-5.976, -0.542, 22.128], [-2.196, -5.403, 22.418], [-3.486, -9.203, 22.443], [-0.876, -1.61, 22.496]]}, "structure_relaxed_in_r2scan": {"lattice_angstrom": [[-8.019, 0.0, 0.0], [-4.01, -11.341, 0.0], [0.874, 4.029, 39.354]], "species": ["B", "B", "B", "B", "B", "B", "Ni", "Ni", "Ni", "Ni", "Ni", "Ni", "Ni", "Ni", "Ni", "B", "B", "B", "Ni", "Ni", "Ni", "Ni", "Ni", "Ni", "B", "Ni", "B", "B", "Ni", "Ni", "Ni", "Ni", "Ni", "Ni", "Ni", "B", "Ni", "B", "Ga", "Ga", "As", "As", "As", "Ga", "Ga", "As", "As", "As", "Ga", "As", "As", "Ga", "Ga", "Ga", "Ga", "Ga", "Ga", "Ga", "As", "As", "As", "As", "Ga", "As", "Ga", "As", "Ga", "As", "Ga", "As", "Ga", "As", "Ga", "As", "Ga", "As", "Ga", "As", "Ga", "As", "Ga", "As", "Ga", "As", "Ga", "As", "Ga", "As", "Ga", "As", "Ga", "As", "Ga", "As", "Ga", "As", "Ga", "As", "Ga", "As", "Ga", "As", "Ga", "As", "Ga", "As", "Ga", "As", "Ga", "As", "Ga", "As", "Ga", "As", "Ga", "As", "Ga", "As", "As", "As", "As", "As", "Ga", "Ga", "Ga", "Ga", "Ga", "Ga", "Ga", "As", "Ga", "As", "As", "As", "Ga", "As", "As", "As", "Ga", "Ga", "Ga", "As", "Ni", "Ni", "Ni", "B", "Ni", "B", "B", "Ni", "Ni", "Ni", "Ni", "Ni", "Ni", "Ni", "Ni", "B", "B", "B", "B", "B", "B", "B", "B", "B", "B", "B", "Ni", "Ni", "Ni", "Ni", "Ni", "Ni", "Ni", "Ni", "Ni", "B", "B", "B", "Ni", "Ni", "Ni", "Ni", "Ni", "Ni", "B", "B", "B", "Ni", "Ni", "Ni", "Ni", "Ni", "Ni", "Ni", "Ni", "Ni", "B", "B", "B", "B", "B", "B", "B", "B", "B", "B", "B", "B", "Ni", "Ni", "Ni", "Ni", "Ni", "Ni", "Ni", "Ni", "Ni", "B", "B", "B", "Ni", "Ni", "Ni", "Ni", "Ni", "Ni", "B", "B", "B", "Ni", "Ni", "Ni", "Ni", "Ni", "Ni", "Ni", "Ni", "Ni", "B", "B", "B", "B", "B", "B"], "cartesian_positions_angstrom": [[-6.603, -7.917, -16.422], [-5.284, -4.087, -16.392], [-3.864, -0.378, -16.388], [-9.49, -8.975, -16.105], [-6.784, -1.412, -16.037], [-8.168, -5.142, -15.983], [-5.097, -9.602, -15.974], [-2.369, -2.047, -15.924], [-3.79, -5.804, -15.923], [-7.587, -9.746, -15.901], [-4.915, -2.108, -15.79], [-6.307, -5.947, -15.786], [-9.846, -10.962, -15.595], [-7.232, -3.352, -15.547], [-8.671, -7.08, -15.522], [-3.702, -3.708, -15.469], [-5.057, -7.516, -15.467], [-2.296, 0.041, -15.47], [-0.403, -0.62, -15.277], [-3.151, -8.196, -15.243], [-1.835, -4.423, -15.149], [-5.315, -4.181, -14.32], [-6.728, -8.082, -14.297], [-3.853, -0.329, -14.248], [-4.725, -8.715, -14.128], [-9.088, -9.093, -14.08], [-2.0, -1.134, -14.01], [-3.507, -4.886, -14.0], [-7.89, -5.249, -13.835], [-6.464, -1.363, -13.804], [-5.751, -10.389, -13.712], [-4.8, -6.501, -13.726], [-11.362, -10.205, -13.687], [-3.289, -2.777, -13.708], [-8.71, -2.6, -13.69], [-9.546, -10.953, -13.53], [-10.329, -6.46, -13.538], [-8.496, -7.27, -13.514], [-1.79, -4.255, -12.517], [-6.715, -3.485, -12.537], [-0.356, -0.618, -12.518], [-4.579, -1.359, -12.285], [-7.167, -6.672, -12.087], [-10.152, -8.832, -12.073], [-5.622, -8.667, -12.033], [-3.734, -7.037, -11.725], [-6.041, -4.114, -10.104], [-1.93, -4.293, -10.034], [-4.101, -0.089, -10.149], [-6.107, -9.947, -10.011], [-10.047, -9.96, -9.936], [-8.097, 0.022, -10.04], [-7.923, -5.664, -9.876], [-4.022, -5.518, -9.88], [-1.98, -2.82, -8.043], [-6.006, -2.805, -8.034], [-6.026, -8.534, -8.008], [-10.059, -8.484, -7.996], [-3.991, -1.415, -8.056], [-8.011, -1.406, -8.04], [-4.052, -7.079, -7.991], [-8.015, -7.138, -7.968], [-8.019, -5.671, -6.015], [-10.024, -9.924, -6.015], [-4.01, -5.671, -6.015], [-6.015, -9.924, -6.015], [-4.01, 0.0, -6.015], [-6.015, -4.253, -6.015], [0.0, 0.0, -6.015], [-2.005, -4.253, -6.015], [-6.015, -2.835, -4.01], [-8.019, -7.088, -4.01], [-2.005, -2.835, -4.01], [-4.01, -7.088, -4.01], [-6.015, -8.506, -4.01], [-4.01, -1.418, -4.01], [-10.024, -8.506, -4.01], [-8.019, -1.418, -4.01], [-4.01, 0.0, -2.005], [-6.015, -4.253, -2.005], [0.0, 0.0, -2.005], [-2.005, -4.253, -2.005], [-4.01, -5.671, -2.005], [-6.015, -9.924, -2.005], [-8.019, -5.671, -2.005], [-10.024, -9.924, -2.005], [-6.015, -8.506, 0.0], [-4.01, -1.418, 0.0], [-10.024, -8.506, 0.0], [-8.019, -1.418, 0.0], [-2.005, -2.835, 0.0], [-4.01, -7.088, 0.0], [-6.015, -2.835, 0.0], [-8.019, -7.088, 0.0], [-4.01, -5.671, 2.005], [-6.015, -9.924, 2.005], [-8.019, -5.671, 2.005], [-10.024, -9.924, 2.005], [0.0, 0.0, 2.005], [-2.005, -4.253, 2.005], [-4.01, 0.0, 2.005], [-6.015, -4.253, 2.005], [-2.005, -2.835, 4.01], [-4.01, -7.088, 4.01], [-6.015, -2.835, 4.01], [-8.019, -7.088, 4.01], [-10.024, -8.506, 4.01], [-8.019, -1.418, 4.01], [-6.015, -8.506, 4.01], [-4.01, -1.418, 4.01], [0.0, 0.0, 6.015], [-2.005, -4.253, 6.015], [-4.01, 0.0, 6.015], [-6.015, -4.253, 6.015], [-8.019, -5.671, 6.015], [-10.024, -9.924, 6.015], [-4.01, -5.671, 6.015], [-6.015, -9.924, 6.015], [-3.992, -1.453, 7.983], [-4.03, -7.115, 8.013], [-8.015, -1.386, 8.038], [-8.009, -7.088, 8.06], [-6.023, -2.812, 8.004], [-1.963, -2.844, 8.017], [-6.035, -8.517, 8.031], [-10.021, -8.503, 8.033], [-4.039, -0.011, 9.933], [-4.033, -5.605, 9.929], [-8.065, 0.057, 10.044], [-1.943, -4.374, 9.935], [-7.892, -5.73, 10.127], [-5.996, -4.168, 10.031], [-6.076, -9.899, 10.072], [-10.031, -9.922, 10.043], [-2.172, -3.047, 11.918], [-8.247, -1.541, 11.935], [-3.933, -1.281, 12.04], [-3.69, -6.783, 12.075], [-9.93, -8.559, 12.087], [-6.073, -2.93, 12.193], [-6.326, -9.23, 12.451], [-7.437, -6.499, 12.479], [-5.429, -7.28, 13.534], [-3.967, -3.345, 13.595], [-2.78, 0.101, 13.682], [-0.784, -0.502, 13.76], [-8.264, -8.322, 13.769], [-3.61, -8.137, 13.873], [-2.143, -4.284, 13.894], [-6.603, -4.695, 13.922], [-5.235, -0.892, 13.999], [-7.507, -2.056, 14.156], [-8.946, -5.859, 14.16], [-3.398, -5.918, 14.24], [-10.321, -9.611, 14.205], [-4.76, -9.796, 14.261], [-1.892, -2.27, 14.356], [-8.421, -10.338, 14.459], [-5.701, -2.898, 14.504], [-10.054, -7.605, 14.722], [-8.596, -3.947, 14.725], [-7.336, -0.047, 14.726], [-6.825, -9.99, 15.318], [-5.569, -6.158, 15.299], [-4.183, -2.363, 15.392], [-9.75, -11.013, 15.598], [-7.072, -3.497, 15.593], [-8.448, -7.225, 15.607], [-6.594, -7.923, 15.715], [-4.159, -7.78, 15.795], [-1.374, -0.263, 15.825], [-2.787, -4.028, 15.841], [-5.191, -4.209, 15.922], [-3.855, -0.375, 15.978], [-8.768, -9.179, 16.127], [-6.123, -1.65, 16.162], [-7.437, -5.48, 16.118], [-2.592, -1.951, 16.236], [-3.967, -5.745, 16.245], [-5.32, -9.475, 16.227], [-10.094, -6.421, 16.415], [-11.423, -10.188, 16.431], [-8.716, -2.691, 16.459], [-5.529, -6.277, 17.438], [-6.842, -9.997, 17.453], [-4.176, -2.461, 17.481], [-2.279, -3.162, 17.671], [-3.624, -6.957, 17.651], [-4.961, -10.716, 17.654], [-8.145, -7.275, 17.713], [-5.501, 0.308, 17.745], [-6.788, -3.502, 17.754], [-9.058, -4.737, 17.99], [-10.386, -8.501, 18.005], [-7.732, -0.938, 18.008], [-4.82, -8.649, 18.094], [-2.167, -1.074, 18.092], [-3.508, -4.868, 18.079], [-7.191, -5.473, 18.235], [-8.524, -9.237, 18.247], [-5.86, -1.672, 18.273], [-10.089, -6.515, 18.557], [-11.418, -10.29, 18.567], [-8.737, -2.75, 18.582], [-5.625, -5.013, 19.116], [-6.949, -8.804, 19.144], [-4.291, -1.245, 19.163], [-8.511, -6.088, 19.438], [-9.842, -9.864, 19.461], [-7.181, -2.296, 19.462], [-2.848, -2.901, 19.634], [-4.166, -6.692, 19.616], [-5.504, -10.471, 19.632], [-6.637, -6.821, 19.691], [-7.976, -10.596, 19.697], [-5.317, -3.024, 19.736], [-7.582, -4.262, 19.962], [-8.886, -8.06, 19.964], [-6.237, -0.488, 19.988], [-5.383, -8.378, 20.048], [-2.725, -0.814, 20.06], [-4.066, -4.594, 20.036], [-2.165, -5.292, 20.253], [-3.491, -9.095, 20.275], [-0.841, -1.527, 20.28], [-5.635, -5.107, 21.238], [-6.948, -8.892, 21.266], [-4.298, -1.29, 21.295], [-2.411, -2.015, 21.477], [-3.725, -5.801, 21.439], [-5.054, -9.589, 21.468], [-8.248, -6.12, 21.533], [-9.564, -9.909, 21.593], [-6.94, -2.328, 21.616], [-9.199, -3.578, 21.831], [-10.494, -7.369, 21.816], [-7.853, 0.184, 21.86], [-4.956, -7.499, 21.884], [-2.284, 0.068, 21.916], [-3.665, -3.694, 21.896], [-7.309, -4.302, 22.076], [-8.612, -8.095, 22.069], [-5.985, -0.534, 22.129], [-2.196, -5.368, 22.402], [-3.495, -9.152, 22.418], [-0.867, -1.575, 22.455]]}}, {"contact_face": "(001)", "contact_strains_percent": [4.5, -5.1], "area_angstrom2": 90.9, "formula": "As56B82Ga56Ni120", "electron_barrier_eV": 0.56, "hole_barrier_eV": 0.67, "interface_energy_J_per_m2": 1.29, "k_mesh": [4, 2, 1], "largest_force_eV_per_angstrom": 0.053, "relaxation_settled": true, "thickest_mixed_layer_angstrom": 0.0, "contact_atoms": 202, "contact_atoms_over_3.6_angstrom_from_the_semiconductors": 149, "structure_from_the_learned_potential": {"lattice_angstrom": [[-8.019, 0.0, 0.0], [-4.01, -11.341, 0.0], [0.685, 2.959, 46.769]], "species": ["Ni", "Ni", "Ni", "Ni", "Ni", "Ni", "B", "B", "B", "B", "B", "B", "Ni", "Ni", "Ni", "Ni", "Ni", "Ni", "B", "B", "B", "B", "B", "Ni", "Ni", "Ni", "Ni", "Ni", "Ni", "Ni", "Ni", "Ni", "Ni", "Ni", "Ni", "As", "Ga", "Ga", "Ga", "As", "As", "Ga", "As", "As", "As", "As", "Ga", "Ga", "Ga", "As", "Ga", "Ga", "Ga", "Ga", "As", "Ga", "As", "As", "As", "Ga", "As", "Ga", "As", "Ga", "As", "Ga", "As", "Ga", "As", "Ga", "As", "Ga", "As", "Ga", "As", "Ga", "As", "Ga", "As", "Ga", "As", "Ga", "As", "Ga", "As", "Ga", "As", "Ga", "As", "Ga", "As", "Ga", "As", "Ga", "As", "Ga", "As", "Ga", "As", "Ga", "As", "Ga", "As", "Ga", "As", "Ga", "As", "Ga", "As", "Ga", "As", "Ga", "As", "Ga", "As", "As", "As", "As", "As", "Ga", "Ga", "Ga", "Ga", "Ga", "Ga", "Ga", "Ga", "As", "As", "As", "As", "As", "Ga", "Ga", "As", "As", "Ga", "Ga", "As", "As", "Ga", "Ga", "As", "As", "Ga", "As", "Ga", "Ni", "Ni", "Ni", "Ni", "Ni", "Ni", "B", "B", "Ni", "Ni", "B", "B", "Ni", "B", "Ni", "Ni", "Ni", "B", "B", "B", "B", "B", "B", "Ni", "Ni", "Ni", "Ni", "Ni", "Ni", "Ni", "Ni", "Ni", "Ni", "Ni", "Ni", "B", "B", "B", "B", "B", "B", "Ni", "Ni", "Ni", "Ni", "Ni", "Ni", "B", "B", "B", "B", "B", "B", "Ni", "Ni", "Ni", "Ni", "Ni", "Ni", "B", "B", "B", "B", "B", "B", "Ni", "Ni", "Ni", "Ni", "Ni", "Ni", "Ni", "Ni", "Ni", "Ni", "Ni", "Ni", "B", "B", "B", "B", "B", "B", "Ni", "Ni", "Ni", "Ni", "Ni", "Ni", "B", "B", "B", "B", "B", "B", "Ni", "Ni", "Ni", "Ni", "Ni", "Ni", "B", "B", "B", "B", "B", "B", "Ni", "Ni", "Ni", "Ni", "Ni", "Ni", "Ni", "Ni", "Ni", "Ni", "Ni", "Ni", "B", "B", "B", "B", "B", "B", "Ni", "Ni", "Ni", "Ni", "Ni", "Ni", "B", "B", "B", "B", "B", "B", "Ni", "Ni", "Ni", "Ni", "Ni", "Ni", "B", "B", "B", "B", "B", "B", "Ni", "Ni", "Ni", "Ni", "Ni", "Ni", "Ni", "Ni", "Ni", "Ni", "Ni", "Ni", "B", "B", "B", "B", "B", "B"], "cartesian_positions_angstrom": [[-2.836, -2.837, -15.921], [-5.466, -10.406, -15.925], [-7.458, -4.7, -15.893], [-6.148, -0.925, -15.896], [-8.833, -8.484, -15.875], [-4.108, -6.642, -15.84], [-9.436, -4.213, -15.522], [-7.432, -9.893, -15.508], [-8.111, -0.425, -15.454], [-4.78, -2.331, -15.435], [-6.047, -6.109, -15.412], [-10.76, -7.968, -15.414], [-9.673, -6.177, -15.28], [-3.51, -0.592, -15.265], [-10.965, -9.966, -15.265], [-8.315, -2.408, -15.256], [-6.175, -8.158, -15.226], [-4.823, -4.349, -15.153], [-1.896, -3.092, -14.191], [-6.494, -4.866, -14.073], [-7.833, -8.684, -14.086], [-5.163, -1.099, -14.075], [-4.545, -10.537, -14.056], [-8.917, -10.412, -13.981], [-6.29, -2.793, -13.934], [-7.533, -6.687, -13.945], [-4.141, -8.522, -13.791], [-8.414, -4.355, -13.687], [-6.444, -10.121, -13.684], [-7.084, -0.513, -13.654], [-9.672, -7.977, -13.598], [-3.726, -2.501, -13.579], [-1.53, -1.065, -13.609], [-5.135, -6.246, -13.53], [-2.843, -4.873, -13.479], [-3.568, -0.44, -12.507], [-10.625, -9.815, -12.454], [-5.013, -4.114, -12.421], [-6.157, -8.156, -12.405], [-8.96, -6.097, -12.308], [-3.455, -6.896, -12.127], [-1.95, -3.124, -11.97], [-7.839, -1.79, -11.948], [-5.965, -9.729, -10.201], [-5.921, -4.364, -10.117], [-10.1, -9.991, -10.056], [-3.959, 0.184, -10.058], [-8.071, -0.095, -10.058], [-8.073, -5.578, -9.966], [-2.055, -4.173, -9.788], [-3.929, -5.768, -9.832], [-5.984, -2.842, -8.077], [-6.02, -8.56, -8.052], [-10.016, -8.539, -8.034], [-4.016, -1.345, -8.096], [-2.027, -2.719, -7.883], [-8.014, -7.116, -8.059], [-8.017, -1.425, -8.003], [-4.002, -7.192, -7.923], [-8.019, -5.671, -6.015], [-10.024, -9.924, -6.015], [-4.01, -5.671, -6.015], [-6.015, -9.924, -6.015], [-4.01, 0.0, -6.015], [-6.015, -4.253, -6.015], [0.0, 0.0, -6.015], [-2.005, -4.253, -6.015], [-6.015, -2.835, -4.01], [-8.019, -7.088, -4.01], [-2.005, -2.835, -4.01], [-4.01, -7.088, -4.01], [-6.015, -8.506, -4.01], [-4.01, -1.418, -4.01], [-10.024, -8.506, -4.01], [-8.019, -1.418, -4.01], [-4.01, 0.0, -2.005], [-6.015, -4.253, -2.005], [0.0, 0.0, -2.005], [-2.005, -4.253, -2.005], [-4.01, -5.671, -2.005], [-6.015, -9.924, -2.005], [-8.019, -5.671, -2.005], [-10.024, -9.924, -2.005], [-6.015, -8.506, 0.0], [-4.01, -1.418, 0.0], [-10.024, -8.506, 0.0], [-8.019, -1.418, 0.0], [-2.005, -2.835, 0.0], [-4.01, -7.088, 0.0], [-6.015, -2.835, 0.0], [-8.019, -7.088, 0.0], [-4.01, -5.671, 2.005], [-6.015, -9.924, 2.005], [-8.019, -5.671, 2.005], [-10.024, -9.924, 2.005], [0.0, 0.0, 2.005], [-2.005, -4.253, 2.005], [-4.01, 0.0, 2.005], [-6.015, -4.253, 2.005], [-2.005, -2.835, 4.01], [-4.01, -7.088, 4.01], [-6.015, -2.835, 4.01], [-8.019, -7.088, 4.01], [-10.024, -8.506, 4.01], [-8.019, -1.418, 4.01], [-6.015, -8.506, 4.01], [-4.01, -1.418, 4.01], [0.0, 0.0, 6.015], [-2.005, -4.253, 6.015], [-4.01, 0.0, 6.015], [-6.015, -4.253, 6.015], [-8.019, -5.671, 6.015], [-10.024, -9.924, 6.015], [-4.01, -5.671, 6.015], [-6.015, -9.924, 6.015], [-4.015, -7.103, 7.996], [-4.021, -1.416, 8.024], [-8.026, -7.094, 8.03], [-8.024, -1.409, 8.051], [-2.007, -2.827, 8.001], [-6.016, -8.5, 8.003], [-6.029, -2.831, 8.016], [-10.032, -8.523, 8.04], [-4.045, -5.648, 9.943], [-3.999, 0.021, 10.009], [-8.027, -5.676, 10.036], [-8.042, -0.012, 10.085], [-2.035, -4.28, 9.977], [-6.008, -9.938, 9.996], [-6.025, -4.237, 10.043], [-10.043, -9.938, 10.087], [-4.078, -7.058, 11.943], [-2.101, -2.858, 11.952], [-5.98, -2.709, 11.96], [-7.958, -7.188, 12.012], [-3.981, -1.253, 12.067], [-5.955, -8.61, 12.027], [-10.061, -8.449, 12.041], [-8.078, -1.51, 12.083], [-2.041, -4.444, 13.878], [-4.204, -5.832, 14.022], [-8.134, -5.969, 14.084], [-5.766, -9.85, 14.198], [-5.518, -3.484, 14.253], [-3.809, -0.026, 14.31], [-10.532, -9.152, 14.447], [-8.392, -1.44, 14.534], [-3.95, -10.688, 15.498], [-6.13, -5.294, 15.535], [-2.747, -7.153, 15.635], [-4.804, -1.664, 15.649], [-1.382, -3.245, 15.712], [-7.39, -9.183, 15.697], [-6.703, -0.861, 16.024], [-9.24, -8.439, 16.043], [-6.918, -2.876, 16.031], [-9.459, -10.527, 16.051], [-4.638, -6.554, 16.087], [-3.22, -2.714, 16.138], [-2.258, -0.925, 16.099], [-8.024, -4.717, 16.131], [-4.932, -8.52, 16.101], [-3.41, -4.718, 16.16], [-8.101, -6.738, 16.262], [-5.005, -5.306, 17.339], [-11.091, -10.995, 17.321], [-9.72, -7.234, 17.364], [-6.378, -9.114, 17.358], [-3.721, -1.503, 17.386], [-8.355, -3.458, 17.407], [-8.187, -1.433, 17.625], [-10.844, -9.008, 17.681], [-4.798, -3.302, 17.701], [-9.454, -5.211, 17.737], [-6.095, -7.071, 17.714], [-7.508, -10.853, 17.772], [-5.009, -10.522, 17.884], [-6.953, -4.849, 17.924], [-5.693, -1.068, 17.904], [-3.624, -6.745, 17.93], [-8.339, -8.64, 17.931], [-2.3, -2.946, 18.014], [-2.08, -0.892, 18.21], [-4.743, -8.517, 18.21], [-6.751, -2.822, 18.225], [-3.391, -4.714, 18.244], [-9.436, -10.395, 18.234], [-8.053, -6.612, 18.312], [-6.304, -9.058, 19.406], [-11.01, -10.949, 19.387], [-3.649, -1.482, 19.426], [-8.282, -3.4, 19.435], [-4.953, -5.279, 19.405], [-9.651, -7.178, 19.421], [-5.094, -7.299, 19.628], [-9.799, -9.196, 19.622], [-6.446, -11.074, 19.651], [-7.108, -1.626, 19.616], [-3.755, -3.508, 19.648], [-8.437, -5.418, 19.673], [-7.039, -6.794, 20.057], [-3.723, -8.674, 20.03], [-8.413, -10.552, 20.056], [-1.051, -1.125, 20.01], [-5.721, -3.003, 20.033], [-2.376, -4.895, 20.044], [-6.746, -9.976, 21.154], [-7.413, -0.537, 21.132], [-4.07, -2.42, 21.158], [-8.746, -4.314, 21.167], [-5.39, -6.196, 21.154], [-10.085, -8.101, 21.154], [-5.605, -8.201, 21.634], [-10.298, -10.098, 21.62], [-2.934, -0.639, 21.637], [-7.61, -2.531, 21.636], [-4.268, -4.422, 21.629], [-8.948, -6.316, 21.642], [-8.157, -8.609, 21.643], [-4.817, -10.503, 21.608], [-5.482, -1.049, 21.631], [-2.139, -2.937, 21.63], [-6.815, -4.83, 21.631], [-3.47, -6.72, 21.629], [-7.028, -6.844, 22.117], [-3.691, -8.735, 22.1], [-8.377, -10.624, 22.113], [-1.016, -1.174, 22.093], [-5.693, -3.065, 22.106], [-2.351, -4.952, 22.112], [-6.716, -10.022, 23.206], [-7.384, -0.572, 23.195], [-4.042, -2.466, 23.211], [-8.718, -4.35, 23.214], [-5.374, -6.239, 23.208], [-10.061, -8.14, 23.209], [-8.682, -9.526, 23.605], [-1.331, -0.072, 23.584], [-6.01, -1.964, 23.595], [-2.664, -3.852, 23.604], [-7.341, -5.742, 23.601], [-4.005, -7.635, 23.598], [-7.489, -7.748, 23.878], [-4.149, -9.642, 23.864], [-4.813, -0.192, 23.878], [-1.476, -2.073, 23.874], [-6.147, -3.968, 23.879], [-2.81, -5.858, 23.877], [-5.749, -10.266, 24.992], [-6.418, -0.814, 24.993], [-3.072, -2.7, 25.007], [-7.748, -4.592, 25.003], [-4.409, -6.479, 25.0], [-9.09, -8.371, 25.0], [-7.686, -9.778, 25.5], [-0.336, -0.329, 25.485], [-5.011, -2.216, 25.504], [-1.668, -4.105, 25.504], [-6.347, -5.998, 25.5], [-3.009, -7.888, 25.501], [-5.496, -8.251, 25.43], [-10.174, -10.142, 25.434], [-2.825, -0.691, 25.45], [-7.502, -2.582, 25.44], [-4.155, -4.467, 25.451], [-8.837, -6.358, 25.438], [-7.439, -7.765, 25.935], [-4.098, -9.659, 25.928], [-4.765, -0.205, 25.944], [-1.424, -2.094, 25.943], [-6.094, -3.986, 25.947], [-2.757, -5.873, 25.94], [-5.697, -10.288, 27.053], [-6.371, -0.831, 27.06], [-3.019, -2.728, 27.08], [-7.696, -4.612, 27.066], [-4.359, -6.494, 27.061], [-9.037, -8.39, 27.064], [-4.506, -8.509, 27.332], [-9.18, -10.402, 27.349], [-1.836, -0.956, 27.354], [-6.513, -2.839, 27.342], [-3.167, -4.729, 27.366], [-7.846, -6.619, 27.346], [-6.477, -8.018, 27.721], [-11.154, -9.902, 27.72], [-3.812, -0.473, 27.744], [-8.479, -2.348, 27.734], [-5.126, -4.216, 27.753], [-9.812, -6.122, 27.728], [-2.16, 0.149, 28.808], [-6.819, -1.735, 28.825], [-3.489, -3.616, 28.865], [-8.162, -5.511, 28.83], [-4.827, -7.407, 28.804], [-9.509, -9.293, 28.82], [-5.043, -9.425, 29.298], [-5.716, 0.04, 29.312], [-2.368, -1.867, 29.348], [-7.027, -3.743, 29.312], [-3.7, -5.638, 29.32], [-8.377, -7.522, 29.321], [-7.603, -9.839, 29.282], [-0.238, -0.377, 29.266], [-4.906, -2.26, 29.353], [-1.572, -4.16, 29.276], [-6.255, -6.049, 29.297], [-2.908, -7.934, 29.262], [-6.454, -8.062, 29.774], [-11.139, -9.924, 29.785], [-3.811, -0.506, 29.821], [-8.444, -2.381, 29.793], [-5.1, -4.264, 29.828], [-9.793, -6.147, 29.783]]}, "structure_relaxed_in_r2scan": {"lattice_angstrom": [[-8.019, 0.0, 0.0], [-4.01, -11.341, 0.0], [0.667, 2.934, 46.807]], "species": ["Ni", "Ni", "Ni", "Ni", "Ni", "Ni", "B", "B", "B", "B", "B", "B", "Ni", "Ni", "Ni", "Ni", "Ni", "Ni", "B", "B", "B", "B", "B", "Ni", "Ni", "Ni", "Ni", "Ni", "Ni", "Ni", "Ni", "Ni", "Ni", "Ni", "Ni", "As", "Ga", "Ga", "Ga", "As", "As", "Ga", "As", "As", "As", "As", "Ga", "Ga", "Ga", "As", "Ga", "Ga", "Ga", "Ga", "As", "Ga", "As", "As", "As", "Ga", "As", "Ga", "As", "Ga", "As", "Ga", "As", "Ga", "As", "Ga", "As", "Ga", "As", "Ga", "As", "Ga", "As", "Ga", "As", "Ga", "As", "Ga", "As", "Ga", "As", "Ga", "As", "Ga", "As", "Ga", "As", "Ga", "As", "Ga", "As", "Ga", "As", "Ga", "As", "Ga", "As", "Ga", "As", "Ga", "As", "Ga", "As", "Ga", "As", "Ga", "As", "Ga", "As", "Ga", "As", "As", "As", "As", "As", "Ga", "Ga", "Ga", "Ga", "Ga", "Ga", "Ga", "Ga", "As", "As", "As", "As", "As", "Ga", "Ga", "As", "As", "Ga", "Ga", "As", "As", "Ga", "Ga", "As", "As", "Ga", "As", "Ga", "Ni", "Ni", "Ni", "Ni", "Ni", "Ni", "B", "B", "Ni", "Ni", "B", "B", "Ni", "B", "Ni", "Ni", "Ni", "B", "B", "B", "B", "B", "B", "Ni", "Ni", "Ni", "Ni", "Ni", "Ni", "Ni", "Ni", "Ni", "Ni", "Ni", "Ni", "B", "B", "B", "B", "B", "B", "Ni", "Ni", "Ni", "Ni", "Ni", "Ni", "B", "B", "B", "B", "B", "B", "Ni", "Ni", "Ni", "Ni", "Ni", "Ni", "B", "B", "B", "B", "B", "B", "Ni", "Ni", "Ni", "Ni", "Ni", "Ni", "Ni", "Ni", "Ni", "Ni", "Ni", "Ni", "B", "B", "B", "B", "B", "B", "Ni", "Ni", "Ni", "Ni", "Ni", "Ni", "B", "B", "B", "B", "B", "B", "Ni", "Ni", "Ni", "Ni", "Ni", "Ni", "B", "B", "B", "B", "B", "B", "Ni", "Ni", "Ni", "Ni", "Ni", "Ni", "Ni", "Ni", "Ni", "Ni", "Ni", "Ni", "B", "B", "B", "B", "B", "B", "Ni", "Ni", "Ni", "Ni", "Ni", "Ni", "B", "B", "B", "B", "B", "B", "Ni", "Ni", "Ni", "Ni", "Ni", "Ni", "B", "B", "B", "B", "B", "B", "Ni", "Ni", "Ni", "Ni", "Ni", "Ni", "Ni", "Ni", "Ni", "Ni", "Ni", "Ni", "B", "B", "B", "B", "B", "B"], "cartesian_positions_angstrom": [[-2.798, -2.838, -15.928], [-5.425, -10.433, -15.914], [-7.423, -4.699, -15.91], [-6.11, -0.953, -15.892], [-8.814, -8.522, -15.886], [-4.093, -6.668, -15.854], [-9.388, -4.21, -15.543], [-7.385, -9.894, -15.507], [-8.053, -0.433, -15.439], [-4.732, -2.335, -15.431], [-6.01, -6.109, -15.423], [-10.736, -7.976, -15.416], [-9.643, -6.175, -15.267], [-3.468, -0.599, -15.258], [-10.917, -10.0, -15.246], [-8.297, -2.417, -15.225], [-6.136, -8.173, -15.22], [-4.779, -4.371, -15.166], [-1.882, -3.141, -14.179], [-6.472, -4.883, -14.102], [-7.803, -8.696, -14.092], [-5.116, -1.113, -14.056], [-4.516, -10.571, -14.028], [-8.872, -10.42, -13.961], [-6.24, -2.806, -14.007], [-7.51, -6.692, -13.97], [-4.12, -8.56, -13.789], [-8.398, -4.409, -13.714], [-6.42, -10.141, -13.678], [-7.031, -0.536, -13.617], [-9.656, -8.002, -13.636], [-3.677, -2.523, -13.584], [-1.474, -1.047, -13.608], [-5.124, -6.272, -13.531], [-2.815, -4.915, -13.371], [-3.566, -0.468, -12.507], [-10.575, -9.811, -12.433], [-5.02, -4.122, -12.454], [-6.149, -8.165, -12.411], [-8.973, -6.173, -12.304], [-3.459, -6.945, -12.094], [-1.87, -3.165, -11.966], [-7.861, -1.75, -11.882], [-5.999, -9.685, -10.201], [-5.919, -4.365, -10.127], [-10.133, -10.006, -10.026], [-3.973, 0.182, -10.07], [-8.14, -0.071, -10.046], [-8.074, -5.593, -9.995], [-2.06, -4.2, -9.782], [-3.939, -5.793, -9.844], [-5.982, -2.849, -8.096], [-6.043, -8.54, -8.043], [-10.019, -8.534, -8.036], [-4.017, -1.339, -8.091], [-2.031, -2.725, -7.893], [-8.028, -7.095, -8.048], [-8.02, -1.422, -7.999], [-4.012, -7.19, -7.913], [-8.019, -5.671, -6.015], [-10.024, -9.924, -6.015], [-4.01, -5.671, -6.015], [-6.015, -9.924, -6.015], [-4.01, 0.0, -6.015], [-6.015, -4.253, -6.015], [0.0, 0.0, -6.015], [-2.005, -4.253, -6.015], [-6.015, -2.835, -4.01], [-8.019, -7.088, -4.01], [-2.005, -2.835, -4.01], [-4.01, -7.088, -4.01], [-6.015, -8.506, -4.01], [-4.01, -1.418, -4.01], [-10.024, -8.506, -4.01], [-8.019, -1.418, -4.01], [-4.01, 0.0, -2.005], [-6.015, -4.253, -2.005], [0.0, 0.0, -2.005], [-2.005, -4.253, -2.005], [-4.01, -5.671, -2.005], [-6.015, -9.924, -2.005], [-8.019, -5.671, -2.005], [-10.024, -9.924, -2.005], [-6.015, -8.506, 0.0], [-4.01, -1.418, 0.0], [-10.024, -8.506, 0.0], [-8.019, -1.418, 0.0], [-2.005, -2.835, 0.0], [-4.01, -7.088, 0.0], [-6.015, -2.835, 0.0], [-8.019, -7.088, 0.0], [-4.01, -5.671, 2.005], [-6.015, -9.924, 2.005], [-8.019, -5.671, 2.005], [-10.024, -9.924, 2.005], [0.0, 0.0, 2.005], [-2.005, -4.253, 2.005], [-4.01, 0.0, 2.005], [-6.015, -4.253, 2.005], [-2.005, -2.835, 4.01], [-4.01, -7.088, 4.01], [-6.015, -2.835, 4.01], [-8.019, -7.088, 4.01], [-10.024, -8.506, 4.01], [-8.019, -1.418, 4.01], [-6.015, -8.506, 4.01], [-4.01, -1.418, 4.01], [0.0, 0.0, 6.015], [-2.005, -4.253, 6.015], [-4.01, 0.0, 6.015], [-6.015, -4.253, 6.015], [-8.019, -5.671, 6.015], [-10.024, -9.924, 6.015], [-4.01, -5.671, 6.015], [-6.015, -9.924, 6.015], [-4.015, -7.094, 7.991], [-4.016, -1.409, 8.024], [-8.024, -7.086, 8.025], [-8.018, -1.405, 8.038], [-2.001, -2.823, 8.002], [-6.015, -8.494, 8.004], [-6.024, -2.826, 8.015], [-10.033, -8.51, 8.033], [-4.035, -5.642, 9.946], [-4.007, 0.041, 10.012], [-8.017, -5.674, 10.043], [-8.042, -0.001, 10.07], [-2.026, -4.27, 9.973], [-6.006, -9.925, 9.989], [-6.017, -4.233, 10.029], [-10.051, -9.92, 10.064], [-4.068, -7.037, 11.944], [-2.127, -2.821, 11.935], [-6.015, -2.728, 11.97], [-7.944, -7.192, 12.011], [-4.022, -1.24, 12.069], [-5.93, -8.607, 12.037], [-10.065, -8.433, 12.031], [-8.096, -1.485, 12.058], [-2.03, -4.413, 13.827], [-4.134, -5.799, 14.035], [-8.074, -5.874, 14.046], [-5.733, -9.882, 14.172], [-5.475, -3.507, 14.228], [-3.773, -0.025, 14.322], [-10.474, -9.163, 14.431], [-8.312, -1.451, 14.533], [-3.923, -10.68, 15.495], [-6.134, -5.323, 15.526], [-2.779, -7.203, 15.631], [-4.774, -1.687, 15.636], [-1.338, -3.251, 15.674], [-7.383, -9.174, 15.668], [-6.658, -0.853, 16.024], [-9.213, -8.409, 16.027], [-6.865, -2.876, 16.026], [-9.427, -10.508, 16.052], [-4.6, -6.522, 16.105], [-3.18, -2.732, 16.11], [-2.196, -0.929, 16.092], [-7.997, -4.7, 16.138], [-4.932, -8.494, 16.068], [-3.306, -4.754, 16.232], [-8.077, -6.718, 16.236], [-4.98, -5.294, 17.325], [-11.058, -10.983, 17.302], [-9.687, -7.218, 17.334], [-6.358, -9.117, 17.319], [-3.674, -1.5, 17.357], [-8.325, -3.442, 17.382], [-8.152, -1.42, 17.614], [-10.812, -9.007, 17.674], [-4.76, -3.3, 17.715], [-9.402, -5.215, 17.776], [-6.075, -7.063, 17.732], [-7.476, -10.859, 17.782], [-4.974, -10.51, 17.889], [-6.927, -4.838, 17.917], [-5.656, -1.053, 17.882], [-3.592, -6.738, 17.934], [-8.309, -8.636, 17.924], [-2.269, -2.932, 17.986], [-2.056, -0.891, 18.193], [-4.714, -8.506, 18.188], [-6.727, -2.812, 18.214], [-3.36, -4.713, 18.262], [-9.408, -10.388, 18.229], [-8.027, -6.625, 18.298], [-6.296, -9.069, 19.382], [-11.002, -10.953, 19.369], [-3.655, -1.492, 19.408], [-8.274, -3.417, 19.422], [-4.958, -5.275, 19.392], [-9.644, -7.187, 19.413], [-5.088, -7.312, 19.621], [-9.794, -9.206, 19.624], [-6.457, -11.088, 19.632], [-7.112, -1.634, 19.607], [-3.764, -3.52, 19.655], [-8.442, -5.435, 19.674], [-7.023, -6.769, 20.053], [-3.702, -8.665, 20.025], [-8.396, -10.533, 20.057], [-1.034, -1.109, 19.998], [-5.714, -2.984, 20.035], [-2.359, -4.878, 20.052], [-6.712, -9.963, 21.148], [-7.379, -0.526, 21.13], [-4.038, -2.409, 21.155], [-8.715, -4.301, 21.176], [-5.355, -6.185, 21.153], [-10.055, -8.094, 21.16], [-5.584, -8.189, 21.594], [-10.277, -10.089, 21.6], [-2.909, -0.624, 21.6], [-7.593, -2.517, 21.606], [-4.248, -4.412, 21.606], [-8.926, -6.304, 21.613], [-8.123, -8.603, 21.67], [-4.78, -10.497, 21.636], [-5.442, -1.043, 21.658], [-2.105, -2.93, 21.664], [-6.777, -4.826, 21.663], [-3.436, -6.716, 21.663], [-7.006, -6.841, 22.12], [-3.669, -8.726, 22.104], [-8.351, -10.618, 22.114], [-0.996, -1.168, 22.093], [-5.672, -3.058, 22.11], [-2.327, -4.944, 22.121], [-6.669, -10.013, 23.202], [-7.341, -0.563, 23.193], [-3.998, -2.457, 23.21], [-8.674, -4.344, 23.221], [-5.334, -6.232, 23.208], [-10.016, -8.126, 23.216], [-8.614, -9.492, 23.598], [-1.262, -0.039, 23.58], [-5.944, -1.931, 23.593], [-2.597, -3.817, 23.602], [-7.274, -5.709, 23.602], [-3.941, -7.603, 23.596], [-7.452, -7.72, 23.895], [-4.104, -9.617, 23.884], [-4.773, -0.163, 23.893], [-1.438, -2.043, 23.894], [-6.108, -3.941, 23.9], [-2.776, -5.828, 23.898], [-5.73, -10.278, 25.002], [-6.402, -0.825, 25.002], [-3.059, -2.714, 25.019], [-7.732, -4.602, 25.02], [-4.397, -6.492, 25.012], [-9.076, -8.386, 25.012], [-7.668, -9.779, 25.47], [-0.315, -0.328, 25.464], [-4.994, -2.215, 25.479], [-1.653, -4.105, 25.486], [-6.332, -5.999, 25.485], [-2.995, -7.886, 25.481], [-5.496, -8.276, 25.488], [-10.168, -10.167, 25.497], [-2.824, -0.718, 25.508], [-7.499, -2.606, 25.503], [-4.157, -4.492, 25.515], [-8.836, -6.385, 25.497], [-7.434, -7.781, 25.961], [-4.09, -9.67, 25.958], [-4.754, -0.216, 25.968], [-1.414, -2.104, 25.969], [-6.089, -3.996, 25.977], [-2.752, -5.884, 25.968], [-5.72, -10.334, 27.067], [-6.385, -0.877, 27.076], [-3.034, -2.776, 27.096], [-7.716, -4.661, 27.09], [-4.38, -6.538, 27.084], [-9.056, -8.445, 27.08], [-4.549, -8.557, 27.368], [-9.223, -10.455, 27.392], [-1.878, -1.003, 27.39], [-6.557, -2.889, 27.382], [-3.211, -4.778, 27.403], [-7.897, -6.672, 27.382], [-6.497, -8.035, 27.756], [-11.175, -9.928, 27.758], [-3.834, -0.512, 27.776], [-8.508, -2.377, 27.77], [-5.153, -4.248, 27.789], [-9.841, -6.154, 27.765], [-2.159, 0.12, 28.84], [-6.825, -1.768, 28.85], [-3.488, -3.647, 28.898], [-8.166, -5.547, 28.864], [-4.826, -7.43, 28.851], [-9.512, -9.321, 28.862], [-5.055, -9.451, 29.286], [-5.727, 0.013, 29.303], [-2.378, -1.896, 29.356], [-7.051, -3.774, 29.322], [-3.719, -5.665, 29.33], [-8.398, -7.557, 29.311], [-7.593, -9.866, 29.333], [-0.23, -0.402, 29.332], [-4.896, -2.29, 29.395], [-1.566, -4.198, 29.35], [-6.253, -6.08, 29.366], [-2.903, -7.965, 29.334], [-6.462, -8.095, 29.82], [-11.147, -9.96, 29.836], [-3.818, -0.529, 29.856], [-8.449, -2.413, 29.832], [-5.124, -4.294, 29.867], [-9.813, -6.192, 29.828]]}}, {"contact_face": "(001)", "contact_strains_percent": [4.3, -5.0], "area_angstrom2": 90.9, "formula": "As52B82Ga53Ni120", "electron_barrier_eV": 0.52, "hole_barrier_eV": 0.7, "interface_energy_J_per_m2": 1.28, "rough_electron_barriers_at_the_semiconductors_upper_and_lower_faces_from_the_field_in_its_middle_eV": [0.47, 0.58], "k_mesh": [4, 4, 1], "largest_force_eV_per_angstrom": 0.06, "relaxation_settled": true, "thickest_mixed_layer_angstrom": 1.0, "contact_atoms": 202, "contact_atoms_over_3.6_angstrom_from_the_semiconductors": 146, "structure_from_the_learned_potential": {"lattice_angstrom": [[8.019, 5.671, 0.0], [-8.019, 5.671, 0.0], [-2.048, -2.098, 44.797]], "species": ["B", "B", "B", "B", "B", "B", "Ni", "Ni", "Ni", "Ni", "Ni", "Ni", "Ni", "Ni", "Ni", "Ni", "Ni", "Ni", "B", "B", "B", "B", "B", "B", "Ni", "Ni", "Ni", "B", "Ni", "Ni", "B", "Ni", "B", "B", "Ni", "Ni", "Ni", "Ni", "Ni", "Ga", "Ga", "Ga", "Ni", "Ga", "As", "As", "As", "As", "As", "As", "As", "As", "Ga", "Ga", "Ga", "Ga", "Ga", "Ga", "Ga", "Ga", "As", "As", "As", "As", "Ga", "As", "Ga", "As", "Ga", "As", "Ga", "As", "Ga", "As", "Ga", "As", "Ga", "As", "Ga", "As", "Ga", "As", "Ga", "As", "Ga", "As", "Ga", "As", "Ga", "As", "Ga", "As", "Ga", "As", "Ga", "As", "Ga", "As", "Ga", "As", "Ga", "As", "Ga", "As", "Ga", "As", "Ga", "As", "Ga", "As", "Ga", "As", "Ga", "As", "Ga", "As", "Ga", "As", "Ga", "As", "As", "As", "As", "As", "Ga", "Ga", "Ga", "Ga", "Ga", "Ga", "Ga", "As", "Ga", "As", "As", "As", "As", "As", "Ga", "Ga", "Ga", "Ga", "As", "As", "Ga", "Ni", "Ni", "Ni", "Ni", "Ni", "Ni", "Ni", "Ni", "Ni", "B", "B", "B", "B", "Ni", "B", "B", "Ni", "Ni", "Ni", "Ni", "Ni", "Ni", "Ni", "Ni", "B", "B", "B", "B", "B", "B", "Ni", "Ni", "Ni", "Ni", "Ni", "Ni", "B", "B", "B", "B", "B", "B", "Ni", "Ni", "Ni", "Ni", "Ni", "Ni", "Ni", "Ni", "Ni", "Ni", "Ni", "Ni", "B", "B", "B", "B", "B", "B", "Ni", "Ni", "Ni", "Ni", "Ni", "Ni", "B", "B", "B", "B", "B", "B", "Ni", "Ni", "Ni", "Ni", "Ni", "Ni", "B", "B", "B", "B", "B", "B", "Ni", "Ni", "Ni", "Ni", "Ni", "Ni", "Ni", "Ni", "Ni", "Ni", "Ni", "Ni", "B", "B", "B", "B", "B", "B", "Ni", "Ni", "Ni", "Ni", "Ni", "Ni", "B", "B", "B", "B", "B", "B", "Ni", "Ni", "Ni", "Ni", "Ni", "Ni", "B", "B", "B", "B", "B", "B", "Ni", "Ni", "Ni", "Ni", "Ni", "Ni", "Ni", "Ni", "Ni", "Ni", "Ni", "Ni", "B", "B", "B", "B", "B", "B", "Ni", "Ni", "Ni", "Ni", "Ni", "Ni", "B", "B", "B", "B", "B", "B", "Ni", "Ni", "Ni", "Ni", "Ni", "Ni"], "cartesian_positions_angstrom": [[0.614, 7.066, -16.099], [0.595, 10.852, -16.101], [-3.372, 4.179, -16.047], [-3.39, 8.019, -16.02], [0.63, 3.242, -16.034], [4.622, 6.13, -16.025], [1.156, 5.132, -15.74], [-2.848, 6.071, -15.713], [1.159, 1.362, -15.718], [5.137, 4.216, -15.701], [1.141, 8.934, -15.706], [6.72, 6.1, -15.67], [-5.255, 5.148, -15.601], [2.749, 3.25, -15.554], [-1.201, 4.163, -15.565], [2.782, 7.024, -15.542], [-1.257, 7.979, -15.492], [5.171, 7.968, -15.447], [-0.706, 2.25, -15.225], [-0.8, 9.906, -15.224], [-0.677, 6.055, -15.202], [3.298, 5.1, -15.15], [-4.683, 7.04, -15.146], [3.236, 8.941, -15.127], [0.46, 11.003, -14.022], [-3.331, 4.234, -13.98], [0.621, 7.093, -14.0], [0.014, 8.974, -13.945], [-3.421, 8.125, -13.888], [0.502, 3.083, -13.855], [0.14, 5.076, -13.864], [4.459, 6.165, -13.83], [-3.736, 6.189, -13.762], [3.89, 8.074, -13.721], [-1.691, 5.987, -13.513], [-5.667, 6.65, -13.513], [2.188, 4.987, -13.498], [-1.729, 10.012, -13.4], [2.078, 9.188, -13.364], [-1.19, 1.195, -13.263], [2.469, 7.062, -12.363], [-1.515, 7.933, -12.262], [-2.716, 2.611, -12.241], [2.238, 2.872, -12.204], [4.232, 4.448, -12.196], [-4.585, 5.014, -12.176], [-0.909, 4.173, -12.168], [0.238, 9.939, -11.911], [5.897, 7.203, -10.193], [-6.014, 7.343, -10.014], [-1.913, 7.096, -9.992], [2.011, 6.811, -10.001], [-0.067, 5.452, -10.054], [-0.013, 11.592, -9.994], [-4.034, 5.88, -9.908], [4.114, 5.558, -9.909], [1.988, 8.483, -8.088], [-2.044, 2.798, -8.058], [-1.924, 8.522, -7.989], [1.993, 2.898, -7.933], [-4.033, 4.255, -8.068], [0.03, 9.992, -8.078], [-0.047, 4.205, -7.974], [4.064, 4.183, -7.943], [-4.01, 5.671, -6.015], [2.005, 7.088, -6.015], [0.0, 0.0, -6.015], [-2.005, 7.088, -6.015], [0.0, 5.671, -6.015], [-2.005, 1.418, -6.015], [4.01, 5.671, -6.015], [2.005, 1.418, -6.015], [-2.005, 8.506, -4.01], [-4.01, 4.253, -4.01], [2.005, 2.835, -4.01], [0.0, 9.924, -4.01], [2.005, 8.506, -4.01], [0.0, 4.253, -4.01], [-2.005, 2.835, -4.01], [4.01, 4.253, -4.01], [-8.019, 5.671, -2.005], [-2.005, 7.088, -2.005], [4.01, 5.671, -2.005], [2.005, 1.418, -2.005], [-4.01, 5.671, -2.005], [2.005, 7.088, -2.005], [0.0, 5.671, -2.005], [6.015, 7.088, -2.005], [2.005, 2.835, 0.0], [0.0, 9.924, 0.0], [-2.005, 2.835, 0.0], [4.01, 4.253, 0.0], [-2.005, 8.506, 0.0], [-4.01, 4.253, 0.0], [2.005, 8.506, 0.0], [0.0, 4.253, 0.0], [4.01, 5.671, 2.005], [-6.015, 7.088, 2.005], [0.0, 5.671, 2.005], [-2.005, 1.418, 2.005], [0.0, 0.0, 2.005], [-2.005, 7.088, 2.005], [-4.01, 5.671, 2.005], [2.005, 7.088, 2.005], [-2.005, 2.835, 4.01], [4.01, 4.253, 4.01], [2.005, 8.506, 4.01], [0.0, 4.253, 4.01], [2.005, 2.835, 4.01], [0.0, 9.924, 4.01], [-2.005, 8.506, 4.01], [-4.01, 4.253, 4.01], [0.0, 5.671, 6.015], [-2.005, 1.418, 6.015], [-4.01, 5.671, 6.015], [2.005, 7.088, 6.015], [4.01, 5.671, 6.015], [-6.015, 7.088, 6.015], [0.0, 0.0, 6.015], [-2.005, 7.088, 6.015], [-0.018, 4.254, 7.978], [-3.997, 4.204, 7.965], [-0.005, 9.916, 8.064], [3.989, 4.254, 8.078], [2.005, 8.522, 7.983], [-2.03, 8.532, 8.011], [1.979, 2.849, 8.022], [-1.986, 2.788, 8.034], [-4.059, 5.692, 9.855], [-0.012, 5.735, 9.913], [4.046, 5.7, 10.074], [2.044, 7.103, 9.992], [0.033, 11.283, 10.112], [-2.06, 7.099, 10.018], [-6.022, 7.104, 10.043], [6.057, 7.067, 10.08], [-0.1, 4.075, 11.715], [-4.053, 4.463, 11.949], [-2.216, 2.823, 12.104], [2.452, 8.118, 12.186], [1.545, 2.289, 12.318], [-2.818, 7.399, 12.383], [0.181, 10.316, 12.574], [4.243, 5.331, 12.677], [0.128, 6.336, 12.876], [-5.667, 4.47, 13.821], [0.683, 8.336, 13.832], [-3.324, 5.469, 13.886], [4.718, 7.28, 13.88], [-3.312, 9.108, 13.903], [0.685, 4.327, 13.936], [-7.328, 6.395, 13.932], [6.345, 5.373, 13.958], [2.37, 6.316, 13.954], [2.836, 4.387, 14.24], [-1.196, 9.164, 14.291], [-1.187, 1.6, 14.308], [-5.178, 6.303, 14.359], [-1.62, 7.262, 14.373], [2.814, 8.201, 14.394], [-1.152, 5.326, 14.446], [-1.73, 3.49, 14.451], [2.336, 2.527, 14.475], [-3.896, 3.519, 15.463], [0.191, 10.143, 15.472], [4.215, 5.393, 15.48], [0.296, 6.32, 15.508], [-3.782, 7.255, 15.556], [0.177, 2.494, 15.562], [3.632, 3.482, 15.805], [-0.383, 8.218, 15.801], [3.564, 7.252, 15.816], [-0.47, 0.623, 15.842], [-4.427, 5.374, 15.85], [-0.388, 4.402, 15.851], [1.815, 4.47, 16.086], [1.762, 8.29, 16.098], [-2.204, 9.211, 16.102], [5.775, 7.315, 16.105], [-2.25, 5.418, 16.125], [-6.218, 6.354, 16.132], [4.406, 6.353, 17.25], [0.423, 3.517, 17.288], [-3.614, 4.454, 17.282], [0.408, 11.078, 17.27], [0.408, 7.299, 17.268], [-3.588, 8.247, 17.287], [6.314, 5.449, 17.626], [2.308, 2.603, 17.647], [-1.705, 3.551, 17.641], [-5.708, 4.5, 17.653], [2.297, 6.39, 17.618], [-1.706, 7.329, 17.641], [3.869, 4.47, 17.781], [-0.143, 1.63, 17.856], [3.861, 8.248, 17.798], [-0.142, 9.194, 17.784], [-0.14, 5.416, 17.803], [-4.148, 6.36, 17.853], [-2.238, 9.248, 18.169], [-6.258, 6.399, 18.191], [5.763, 7.351, 18.169], [1.763, 8.299, 18.172], [1.772, 4.518, 18.163], [-2.246, 5.454, 18.182], [4.423, 6.386, 19.333], [0.425, 3.571, 19.356], [-3.588, 4.486, 19.357], [0.418, 11.1, 19.353], [0.413, 7.34, 19.34], [-3.591, 8.301, 19.351], [6.644, 6.46, 19.552], [2.632, 3.633, 19.56], [-1.376, 4.573, 19.565], [-5.381, 5.519, 19.575], [2.631, 7.408, 19.549], [-1.378, 8.355, 19.557], [6.032, 4.554, 19.956], [2.014, 1.721, 19.965], [-1.982, 2.658, 19.958], [2.022, 9.274, 19.964], [2.016, 5.502, 19.952], [-1.996, 6.445, 19.961], [3.364, 6.559, 21.062], [-0.646, 3.721, 21.076], [-4.656, 4.663, 21.079], [7.375, 5.613, 21.073], [-0.647, 7.504, 21.068], [3.359, 2.777, 21.072], [3.883, 4.652, 21.485], [-0.124, 1.816, 21.505], [3.889, 8.431, 21.493], [-0.124, 9.378, 21.498], [-0.126, 5.597, 21.496], [-4.137, 6.541, 21.491], [5.517, 6.518, 21.582], [1.508, 3.688, 21.602], [-2.5, 4.63, 21.601], [-6.511, 5.574, 21.599], [1.505, 7.465, 21.587], [-2.502, 8.412, 21.594], [6.039, 4.615, 22.015], [2.026, 1.778, 22.022], [-1.981, 2.72, 22.019], [2.028, 9.336, 22.024], [2.027, 5.564, 22.013], [-1.981, 6.506, 22.016], [3.373, 6.625, 23.125], [-0.635, 3.783, 23.137], [-4.646, 4.729, 23.136], [7.38, 5.677, 23.134], [-0.638, 7.568, 23.13], [3.374, 2.837, 23.129], [2.753, 4.708, 23.516], [-1.251, 1.873, 23.538], [2.756, 8.49, 23.536], [-1.253, 9.435, 23.529], [-1.252, 5.652, 23.525], [-5.265, 6.595, 23.531], [4.968, 4.788, 23.728], [0.963, 1.946, 23.747], [-3.048, 2.892, 23.737], [0.964, 9.512, 23.746], [0.963, 5.737, 23.739], [-3.051, 6.668, 23.733], [3.633, 7.609, 24.92], [-0.374, 4.771, 24.919], [-4.386, 5.715, 24.927], [-0.374, 0.988, 24.928], [-0.372, 8.55, 24.919], [3.626, 3.828, 24.905], [5.54, 6.704, 25.265], [1.521, 3.867, 25.27], [-2.48, 4.808, 25.262], [-6.49, 5.757, 25.282], [1.531, 7.655, 25.29], [-2.484, 8.592, 25.248], [3.083, 5.739, 25.438], [-0.916, 2.897, 25.463], [3.095, 9.519, 25.461], [-0.92, 10.457, 25.451], [-0.921, 6.676, 25.446], [-4.93, 7.62, 25.45], [4.976, 4.823, 25.794], [0.982, 1.989, 25.819], [-3.026, 2.932, 25.805], [0.987, 9.556, 25.819], [0.982, 5.782, 25.807], [-3.034, 6.71, 25.796], [3.644, 7.657, 26.997], [-0.351, 4.822, 26.996], [-4.368, 5.772, 27.018], [-0.363, 1.031, 27.0], [-0.363, 8.597, 26.98], [3.605, 3.881, 26.966], [5.878, 7.724, 27.214], [1.833, 4.875, 27.183], [-2.146, 5.84, 27.178], [-6.151, 6.789, 27.215], [1.865, 8.664, 27.228], [-2.155, 9.618, 27.167], [5.238, 5.822, 27.559], [1.241, 2.984, 27.596], [-2.769, 3.929, 27.572], [1.266, 10.546, 27.596], [1.255, 6.745, 27.613], [-2.778, 7.704, 27.557]]}, "structure_relaxed_in_r2scan": {"lattice_angstrom": [[8.019, 5.671, 0.0], [-8.019, 5.671, 0.0], [-2.071, -2.129, 44.819]], "species": ["B", "B", "B", "B", "B", "B", "Ni", "Ni", "Ni", "Ni", "Ni", "Ni", "Ni", "Ni", "Ni", "Ni", "Ni", "Ni", "B", "B", "B", "B", "B", "B", "Ni", "Ni", "Ni", "B", "Ni", "Ni", "B", "Ni", "B", "B", "Ni", "Ni", "Ni", "Ni", "Ni", "Ga", "Ga", "Ga", "Ni", "Ga", "As", "As", "As", "As", "As", "As", "As", "As", "Ga", "Ga", "Ga", "Ga", "Ga", "Ga", "Ga", "Ga", "As", "As", "As", "As", "Ga", "As", "Ga", "As", "Ga", "As", "Ga", "As", "Ga", "As", "Ga", "As", "Ga", "As", "Ga", "As", "Ga", "As", "Ga", "As", "Ga", "As", "Ga", "As", "Ga", "As", "Ga", "As", "Ga", "As", "Ga", "As", "Ga", "As", "Ga", "As", "Ga", "As", "Ga", "As", "Ga", "As", "Ga", "As", "Ga", "As", "Ga", "As", "Ga", "As", "Ga", "As", "Ga", "As", "Ga", "As", "As", "As", "As", "As", "Ga", "Ga", "Ga", "Ga", "Ga", "Ga", "Ga", "As", "Ga", "As", "As", "As", "As", "As", "Ga", "Ga", "Ga", "Ga", "As", "As", "Ga", "Ni", "Ni", "Ni", "Ni", "Ni", "Ni", "Ni", "Ni", "Ni", "B", "B", "B", "B", "Ni", "B", "B", "Ni", "Ni", "Ni", "Ni", "Ni", "Ni", "Ni", "Ni", "B", "B", "B", "B", "B", "B", "Ni", "Ni", "Ni", "Ni", "Ni", "Ni", "B", "B", "B", "B", "B", "B", "Ni", "Ni", "Ni", "Ni", "Ni", "Ni", "Ni", "Ni", "Ni", "Ni", "Ni", "Ni", "B", "B", "B", "B", "B", "B", "Ni", "Ni", "Ni", "Ni", "Ni", "Ni", "B", "B", "B", "B", "B", "B", "Ni", "Ni", "Ni", "Ni", "Ni", "Ni", "B", "B", "B", "B", "B", "B", "Ni", "Ni", "Ni", "Ni", "Ni", "Ni", "Ni", "Ni", "Ni", "Ni", "Ni", "Ni", "B", "B", "B", "B", "B", "B", "Ni", "Ni", "Ni", "Ni", "Ni", "Ni", "B", "B", "B", "B", "B", "B", "Ni", "Ni", "Ni", "Ni", "Ni", "Ni", "B", "B", "B", "B", "B", "B", "Ni", "Ni", "Ni", "Ni", "Ni", "Ni", "Ni", "Ni", "Ni", "Ni", "Ni", "Ni", "B", "B", "B", "B", "B", "B", "Ni", "Ni", "Ni", "Ni", "Ni", "Ni", "B", "B", "B", "B", "B", "B", "Ni", "Ni", "Ni", "Ni", "Ni", "Ni"], "cartesian_positions_angstrom": [[0.611, 7.061, -16.093], [0.606, 10.842, -16.099], [-3.353, 4.158, -16.032], [-3.381, 8.025, -16.01], [0.627, 3.24, -16.025], [4.625, 6.147, -16.028], [1.146, 5.138, -15.759], [-2.863, 6.068, -15.721], [1.144, 1.358, -15.718], [5.125, 4.228, -15.703], [1.128, 8.934, -15.716], [6.737, 6.09, -15.698], [-5.235, 5.13, -15.601], [2.755, 3.239, -15.571], [-1.196, 4.17, -15.55], [2.793, 7.026, -15.561], [-1.257, 7.976, -15.507], [5.18, 7.969, -15.386], [-0.716, 2.253, -15.221], [-0.811, 9.901, -15.214], [-0.688, 6.067, -15.204], [3.288, 5.101, -15.148], [-4.682, 7.041, -15.149], [3.223, 8.926, -15.1], [0.462, 10.975, -14.02], [-3.348, 4.238, -13.942], [0.62, 7.084, -13.992], [0.016, 8.957, -13.954], [-3.43, 8.134, -13.889], [0.468, 3.088, -13.827], [0.116, 5.076, -13.895], [4.442, 6.148, -13.819], [-3.76, 6.2, -13.761], [3.9, 8.064, -13.684], [-1.706, 6.02, -13.507], [-5.714, 6.686, -13.54], [2.171, 4.969, -13.501], [-1.742, 10.001, -13.393], [2.081, 9.175, -13.345], [-1.199, 1.149, -13.282], [2.436, 7.052, -12.369], [-1.534, 7.954, -12.238], [-2.681, 2.581, -12.234], [2.25, 2.874, -12.191], [4.222, 4.433, -12.178], [-4.634, 5.063, -12.186], [-0.925, 4.19, -12.171], [0.22, 9.943, -11.892], [5.911, 7.211, -10.164], [-6.017, 7.341, -9.998], [-1.913, 7.084, -9.977], [2.011, 6.806, -9.992], [-0.062, 5.43, -10.082], [-0.02, 11.593, -9.99], [-4.038, 5.869, -9.921], [4.129, 5.561, -9.921], [1.997, 8.475, -8.098], [-2.037, 2.806, -8.054], [-1.922, 8.522, -7.995], [1.993, 2.906, -7.936], [-4.032, 4.262, -8.058], [0.036, 9.99, -8.072], [-0.046, 4.219, -7.966], [4.068, 4.19, -7.94], [-4.01, 5.671, -6.015], [2.005, 7.088, -6.015], [0.0, 0.0, -6.015], [-2.005, 7.088, -6.015], [0.0, 5.671, -6.015], [-2.005, 1.418, -6.015], [4.01, 5.671, -6.015], [2.005, 1.418, -6.015], [-2.005, 8.506, -4.01], [-4.01, 4.253, -4.01], [2.005, 2.835, -4.01], [0.0, 9.924, -4.01], [2.005, 8.506, -4.01], [0.0, 4.253, -4.01], [-2.005, 2.835, -4.01], [4.01, 4.253, -4.01], [-8.019, 5.671, -2.005], [-2.005, 7.088, -2.005], [4.01, 5.671, -2.005], [2.005, 1.418, -2.005], [-4.01, 5.671, -2.005], [2.005, 7.088, -2.005], [0.0, 5.671, -2.005], [6.015, 7.088, -2.005], [2.005, 2.835, 0.0], [0.0, 9.924, 0.0], [-2.005, 2.835, 0.0], [4.01, 4.253, 0.0], [-2.005, 8.506, 0.0], [-4.01, 4.253, 0.0], [2.005, 8.506, 0.0], [0.0, 4.253, 0.0], [4.01, 5.671, 2.005], [-6.015, 7.088, 2.005], [0.0, 5.671, 2.005], [-2.005, 1.418, 2.005], [0.0, 0.0, 2.005], [-2.005, 7.088, 2.005], [-4.01, 5.671, 2.005], [2.005, 7.088, 2.005], [-2.005, 2.835, 4.01], [4.01, 4.253, 4.01], [2.005, 8.506, 4.01], [0.0, 4.253, 4.01], [2.005, 2.835, 4.01], [0.0, 9.924, 4.01], [-2.005, 8.506, 4.01], [-4.01, 4.253, 4.01], [0.0, 5.671, 6.015], [-2.005, 1.418, 6.015], [-4.01, 5.671, 6.015], [2.005, 7.088, 6.015], [4.01, 5.671, 6.015], [-6.015, 7.088, 6.015], [0.0, 0.0, 6.015], [-2.005, 7.088, 6.015], [-0.012, 4.248, 7.959], [-3.994, 4.199, 7.952], [-0.004, 9.92, 8.053], [3.992, 4.258, 8.07], [2.003, 8.524, 7.99], [-2.03, 8.532, 8.024], [1.986, 2.842, 8.034], [-1.982, 2.788, 8.042], [-4.046, 5.683, 9.848], [-0.026, 5.737, 9.884], [4.047, 5.693, 10.082], [2.036, 7.102, 9.986], [0.045, 11.274, 10.122], [-2.061, 7.11, 10.024], [-6.005, 7.101, 10.041], [6.064, 7.064, 10.065], [-0.078, 4.092, 11.677], [-4.01, 4.443, 11.923], [-2.17, 2.827, 12.099], [2.472, 8.115, 12.167], [1.523, 2.316, 12.311], [-2.82, 7.418, 12.398], [0.205, 10.316, 12.555], [4.221, 5.347, 12.661], [0.14, 6.362, 12.872], [-5.634, 4.491, 13.752], [0.707, 8.357, 13.821], [-3.312, 5.502, 13.864], [4.739, 7.294, 13.874], [-3.266, 9.155, 13.897], [0.702, 4.365, 13.925], [-7.322, 6.411, 13.921], [6.376, 5.4, 13.87], [2.398, 6.348, 13.949], [2.871, 4.408, 14.218], [-1.164, 9.193, 14.255], [-1.194, 1.6, 14.328], [-5.19, 6.299, 14.369], [-1.596, 7.278, 14.37], [2.815, 8.238, 14.379], [-1.15, 5.348, 14.433], [-1.702, 3.51, 14.466], [2.358, 2.537, 14.451], [-3.883, 3.549, 15.437], [0.212, 10.175, 15.444], [4.258, 5.416, 15.466], [0.324, 6.334, 15.495], [-3.772, 7.272, 15.533], [0.198, 2.516, 15.552], [3.67, 3.507, 15.773], [-0.345, 8.247, 15.774], [3.604, 7.282, 15.784], [-0.448, 0.65, 15.85], [-4.403, 5.399, 15.856], [-0.345, 4.426, 15.833], [1.855, 4.48, 16.08], [1.788, 8.281, 16.093], [-2.163, 9.19, 16.096], [5.792, 7.343, 16.109], [-2.226, 5.439, 16.12], [-6.198, 6.372, 16.131], [4.398, 6.351, 17.234], [0.429, 3.524, 17.275], [-3.61, 4.458, 17.262], [0.405, 11.081, 17.248], [0.396, 7.301, 17.258], [-3.589, 8.25, 17.273], [6.295, 5.45, 17.635], [2.296, 2.606, 17.663], [-1.709, 3.554, 17.654], [-5.717, 4.501, 17.66], [2.274, 6.396, 17.645], [-1.723, 7.333, 17.678], [3.875, 4.473, 17.75], [-0.145, 1.629, 17.846], [3.868, 8.246, 17.758], [-0.133, 9.196, 17.737], [-0.131, 5.418, 17.78], [-4.148, 6.36, 17.828], [-2.245, 9.252, 18.156], [-6.269, 6.396, 18.176], [5.751, 7.35, 18.162], [1.754, 8.303, 18.162], [1.769, 4.518, 18.148], [-2.252, 5.452, 18.172], [4.393, 6.378, 19.319], [0.4, 3.561, 19.346], [-3.618, 4.474, 19.342], [0.39, 11.087, 19.337], [0.387, 7.338, 19.332], [-3.614, 8.293, 19.341], [6.609, 6.444, 19.542], [2.601, 3.619, 19.552], [-1.407, 4.557, 19.557], [-5.413, 5.5, 19.559], [2.595, 7.394, 19.546], [-1.414, 8.343, 19.553], [6.021, 4.546, 19.958], [2.019, 1.706, 19.961], [-1.978, 2.648, 19.959], [2.019, 9.265, 19.963], [2.012, 5.49, 19.957], [-1.997, 6.43, 19.965], [3.382, 6.563, 21.063], [-0.624, 3.726, 21.079], [-4.635, 4.669, 21.077], [7.393, 5.617, 21.068], [-0.629, 7.506, 21.071], [3.382, 2.781, 21.07], [3.88, 4.664, 21.511], [-0.123, 1.828, 21.524], [3.885, 8.443, 21.512], [-0.124, 9.388, 21.52], [-0.128, 5.607, 21.526], [-4.138, 6.552, 21.521], [5.529, 6.512, 21.559], [1.523, 3.681, 21.573], [-2.482, 4.622, 21.573], [-6.496, 5.569, 21.569], [1.52, 7.458, 21.564], [-2.487, 8.406, 21.572], [6.034, 4.618, 22.012], [2.019, 1.781, 22.015], [-1.986, 2.719, 22.014], [2.022, 9.336, 22.02], [2.021, 5.564, 22.012], [-1.985, 6.506, 22.015], [3.392, 6.635, 23.119], [-0.62, 3.79, 23.133], [-4.635, 4.739, 23.128], [7.401, 5.687, 23.122], [-0.618, 7.578, 23.128], [3.389, 2.852, 23.121], [2.8, 4.729, 23.521], [-1.207, 1.885, 23.543], [2.796, 8.502, 23.54], [-1.209, 9.451, 23.53], [-1.204, 5.668, 23.529], [-5.216, 6.613, 23.526], [5.006, 4.791, 23.742], [1.001, 1.941, 23.756], [-3.014, 2.889, 23.744], [0.999, 9.513, 23.759], [1.004, 5.735, 23.757], [-3.012, 6.673, 23.745], [3.633, 7.597, 24.929], [-0.367, 4.766, 24.927], [-4.381, 5.707, 24.928], [-0.369, 0.98, 24.932], [-0.363, 8.543, 24.926], [3.631, 3.823, 24.912], [5.524, 6.702, 25.31], [1.507, 3.867, 25.317], [-2.495, 4.806, 25.298], [-6.503, 5.753, 25.33], [1.517, 7.649, 25.348], [-2.492, 8.591, 25.29], [3.092, 5.73, 25.431], [-0.911, 2.887, 25.446], [3.102, 9.506, 25.431], [-0.914, 10.448, 25.428], [-0.914, 6.666, 25.434], [-4.923, 7.609, 25.42], [4.964, 4.813, 25.813], [0.967, 1.98, 25.829], [-3.037, 2.927, 25.809], [0.974, 9.548, 25.837], [0.968, 5.775, 25.835], [-3.052, 6.705, 25.809], [3.602, 7.669, 27.016], [-0.41, 4.816, 27.009], [-4.431, 5.758, 27.02], [-0.422, 1.017, 27.009], [-0.414, 8.585, 26.993], [3.552, 3.856, 26.977], [5.824, 7.702, 27.236], [1.769, 4.84, 27.216], [-2.208, 5.81, 27.198], [-6.215, 6.755, 27.238], [1.808, 8.634, 27.258], [-2.206, 9.589, 27.194], [5.19, 5.795, 27.59], [1.207, 2.944, 27.62], [-2.825, 3.907, 27.598], [1.22, 10.519, 27.631], [1.219, 6.72, 27.657], [-2.828, 7.674, 27.583]]}}], "notes_on_the_results": {"notes": ["the search could add or remove atoms at the chemical potentials given, as if from a reservoir, and the interface energy includes what that gained; had the two crystals been their only source, with pure elements left over, the same cells would give 1.50 J/m², or less if those elements reacted in turn", "the calculated gap is 0.2 to 0.4 eV narrower than the measured one"]}, "run_times": ["structure search with the learned potential PET-MAD, 6 runs (246 to 314 atoms): 950 to 2,153 s each on 16 vCPUs (AMD EPYC, Intel Xeon).", "r²SCAN relaxation in our DFT code, 4 runs (246 to 314 atoms): 411 to 997 s each on 60 vCPUs (AMD EPYC, Intel Xeon).", "r²SCAN single point in our DFT code (286 atoms): 1,567 s on 60 vCPUs (AMD EPYC).", "r²SCAN single point in our DFT code, 3 runs (246 to 314 atoms): 291 to 819 s each on 60 vCPUs (AMD EPYC, Intel Xeon)."]}